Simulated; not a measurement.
{"material": "Re in Ag at 500 K", "family": "solutes at the grain boundaries of a chip's metals", "design": {"metal": "Ag", "solute": "Re", "kelvin": 500}, "subject": "A solute's segregation to high-angle grain boundaries of a metal", "method": "The DFT code: r²SCAN with PAW at 420 eV and Gaussian smearing of 0.2 eV, extrapolated to none, with spin where the host is Ni, and a starting spin on solutes that may keep one. One solute lies in a cube of 108 atoms, or at one of three high-angle boundaries in a periodic bicrystal of 88 to 100. The learned potential PET-OMat (or PET-MAD, for O and F in Ni) picks up to four sites at each, and DFT relaxes them. The boundaries' widths, the harmonic vibrations and the thermal expansion come from such a potential. White and Coghlan's isotherm combines the sites. Each energy is corrected, from DFT's stress, for the strain that the cell would release if the grain could swell or the boundary widen. The boundary's stiffness is the potential's.", "check_against_measurements": {"summary": "Fourteen pairs, eleven in Cu or Ni and one each in Al, Pt and Nb, were compared with tracer diffusion, Auger spectra, microanalysis and boundary energies (among them Divinski and co-workers' on Ag, Bi, Ge and Ni in Cu), whose methods can differ by 0.3 eV, and by 0.9 for Fe in Cu. The change between two solutes, which was tested only in Cu and Ni, was 0.28 eV off, against 0.46 for predicting no change (in Cu alone, 0.27 against 0.34), with 17 of 18 large changes in the right direction, and our values were on average 0.2 eV too strong, and up to 0.5, or 0.7 for Co in Nb, a metal that isn't offered because one of our boundaries in it is unsound. The measured values were about 0.6 of ours, so the error grows with the strength, and none stronger than −1.1 eV was checked outside Fe. In Fe, which isn't offered, ten pairs did worse than predicting no change (0.55 against 0.35). Six more pairs, whose measurements are probably only bounds, came out 0.2 to 0.7 eV stronger than those, and nothing checks a solute in Ag, the deepest site or the added volume. The clean boundaries' energies, which the reports print, failed a check against hot metals (0.92 J/m² in Cu, against 0.63).", "properties": {"free energy of segregation to the boundaries": {"bar": "missed, with an error in a change of 0.28 eV on the fourteen pairs that we picked after seeing the measurements and before calculating, which is just at the bar and beats the 0.46 of predicting no change, and of 0.47 eV, with 12 of 18 large changes in the right direction, under the rules as first written, where predicting no change gives 0.39", "least_change_taken_as_resolved": "0.55 eV"}}, "failed": {"a clean boundary's energy": "an error in a change of 0.60 in the logarithm, against a bar of 0.30 and 0.50 for predicting no change"}}, "limits": "Three ordered boundaries stand for a polycrystal's. The sites fill independently, so solutes neither attract nor repel one another, beyond their own images 7 to 10 Å away. Whether the solute would dissolve or precipitate isn't tested. A site is set aside if the boundary rebuilds around it and stays so without the solute. In the small cell one grain can slide about 1 Å towards a solute. Such sites are kept, and their number is rough. A solute with no preference comes out near −0.05 eV, since the sites that are counted can make several monolayers. A solute with spin starts from one state in each cell, and no lower one is sought. In test cells of non-magnetic metals, of which only Cu's had a grain boundary, other starts lowered none by more than 0.13 eV, except Co in Au (0.7 eV).", "values": [{"property": "volume that one dissolved atom adds", "value": -1.866, "unit": "Å³"}, {"property": "free energy of segregation to the boundaries", "value": -0.034, "unit": "eV"}, {"property": "segregation energy at the deepest site that was calculated", "value": -0.063, "unit": "eV"}], "free_energy_of_segregation_eV_by_kelvin": {"400": -0.037, "500": -0.034, "600": -0.034, "700": -0.035, "800": -0.037, "900": -0.04}, "report": "Ag is fcc here, with a = 4.105 Å and a bulk modulus of 102 GPa.\nIn the grain, Re (in place of one Ag, 12 neighbours at 2.88 Å and the next at 4.12, +2.0 µB) changes the volume by -1.87 Å³, or -11% of one Ag atom's. The learned potential PET-OMat relaxed that cell, and r²SCAN relaxed it further.\nThe energy to move one Re from the grain to each site, without vibrations, so that a negative one attracts it. The learned potential PET-OMat picked and first relaxed these sites, and r²SCAN in the DFT code relaxed them further wherever its forces asked for that. A site's number names a place in that clean boundary, and is the same for every solute in this metal. Its count can take in other sites that are nearly alike.\n  Σ5(210) tilt, clean 0.58 J/m² at 0 K:\n    -0.06 eV, counted as 10.6 sites/nm² (in place of one Ag, 0.0 Å from site 6, 12 neighbours at 2.76–2.95 Å and the next at 4.08, +1.8 µB)\n    +0.01 eV, counted as 10.6 sites/nm² (in place of one Ag, 0.0 Å from site 4, 12 neighbours at 2.79–2.98 Å and the next at 3.99, +2.0 µB)\n    +0.11 eV, counted as 10.6 sites/nm² (in place of one Ag, 0.1 Å from site 2, 11 neighbours at 2.79–2.94 Å and the next at 3.90, +2.2 µB)\n    +0.37 eV, counted as 5.3 sites/nm² (interstitial, 11 neighbours at 2.62–3.38 Å and the next at 4.12, +1.6 µB)\n  Σ9(221) tilt, clean 0.45 J/m² at 0 K:\n    +0.02 eV, counted as 11.9 sites/nm² (in place of one Ag, 0.0 Å from site 8, with like sites only 2.90 Å apart, 12 neighbours at 2.82–2.90 Å and the next at 4.04, +2.0 µB)\n    +0.07 eV, counted as 4.0 sites/nm² (in place of one Ag, 0.0 Å from site 10, with like sites only 2.90 Å apart, 12 neighbours at 2.84–2.91 Å and the next at 4.08, +2.1 µB)\n    +0.14 eV, counted as 7.9 sites/nm² (in place of one Ag, 0.0 Å from site 4, with like sites only 2.90 Å apart, 11 neighbours at 2.84–2.91 Å and the next at 3.64, +2.3 µB)\n  Σ5(100) twist, clean 0.47 J/m² at 0 K:\n    -0.06 eV, counted as 23.7 sites/nm² (in place of one Ag, 0.0 Å from site 3, with like sites only 2.85 Å apart, 12 neighbours at 2.83–2.98 Å and the next at 4.07, +1.9 µB)\n    +0.12 eV, counted as 4.7 sites/nm² (in place of one Ag, 0.0 Å from site 2, 12 neighbours at 2.95–3.02 Å and the next at 4.08, +2.4 µB)\n    +0.15 eV, counted as 19.0 sites/nm² (in place of one Ag, 0.1 Å from site 1, with like sites only 2.71 Å apart, 10 neighbours at 2.68–2.93 Å and the next at 3.76, +2.0 µB)\nTo the three boundaries together, at 500 K and a quarter of a monolayer, the free energy of segregation is -0.03 eV. It would be -0.06 without the vibrations and thermal expansion, which are the learned potential's, on the structures that it relaxed.", "cells": [{"cell": "clean grain", "dft_version": "0.2.0", "k_mesh": [6, 6, 6], "energy_eV": -821225.5032094361, "stress_GPa": [[0.0319, -0.0, 0.0], [-0.0, 0.0319, -0.0], [0.0, -0.0, 0.0319]], "total_site_moment_bohr_magnetons": 0.0, "start_made_by": "the ideal lattice", "start_angstrom": {"symbols": ["Ag", "Ag", "Ag", "Ag", "Ag", "Ag", "Ag", "Ag", "Ag", "Ag", "Ag", "Ag", "Ag", "Ag", "Ag", "Ag", "Ag", "Ag", "Ag", "Ag", "Ag", "Ag", "Ag", "Ag", "Ag", "Ag", "Ag", "Ag", "Ag", "Ag", "Ag", "Ag", "Ag", "Ag", "Ag", "Ag", "Ag", "Ag", "Ag", "Ag", "Ag", "Ag", "Ag", "Ag", "Ag", "Ag", "Ag", "Ag", "Ag", "Ag", "Ag", "Ag", "Ag", "Ag", "Ag", "Ag", "Ag", "Ag", "Ag", "Ag", "Ag", "Ag", "Ag", "Ag", "Ag", "Ag", "Ag", "Ag", "Ag", "Ag", "Ag", "Ag", "Ag", "Ag", "Ag", "Ag", "Ag", "Ag", "Ag", "Ag", "Ag", "Ag", "Ag", "Ag", "Ag", "Ag", "Ag", "Ag", "Ag", "Ag", "Ag", "Ag", "Ag", "Ag", "Ag", "Ag", "Ag", "Ag", "Ag", "Ag", "Ag", "Ag", "Ag", "Ag", "Ag", "Ag", "Ag", "Ag"], "cell": [[12.3144, 0.0, 0.0], [0.0, 12.3144, 0.0], [0.0, 0.0, 12.3144]], "positions": [[0.0, 0.0, 0.0], [0.0, 2.0524, 2.0524], [2.0524, 0.0, 2.0524], [2.0524, 2.0524, 0.0], [0.0, 0.0, 4.1048], [0.0, 2.0524, 6.1572], [2.0524, 0.0, 6.1572], [2.0524, 2.0524, 4.1048], [0.0, 0.0, 8.2096], [0.0, 2.0524, 10.262], [2.0524, 0.0, 10.262], [2.0524, 2.0524, 8.2096], [0.0, 4.1048, 0.0], [0.0, 6.1572, 2.0524], [2.0524, 4.1048, 2.0524], [2.0524, 6.1572, 0.0], [0.0, 4.1048, 4.1048], [0.0, 6.1572, 6.1572], [2.0524, 4.1048, 6.1572], [2.0524, 6.1572, 4.1048], [0.0, 4.1048, 8.2096], [0.0, 6.1572, 10.262], [2.0524, 4.1048, 10.262], [2.0524, 6.1572, 8.2096], [0.0, 8.2096, 0.0], [0.0, 10.262, 2.0524], [2.0524, 8.2096, 2.0524], [2.0524, 10.262, 0.0], [0.0, 8.2096, 4.1048], [0.0, 10.262, 6.1572], [2.0524, 8.2096, 6.1572], [2.0524, 10.262, 4.1048], [0.0, 8.2096, 8.2096], [0.0, 10.262, 10.262], [2.0524, 8.2096, 10.262], [2.0524, 10.262, 8.2096], [4.1048, 0.0, 0.0], [4.1048, 2.0524, 2.0524], [6.1572, 0.0, 2.0524], [6.1572, 2.0524, 0.0], [4.1048, 0.0, 4.1048], [4.1048, 2.0524, 6.1572], [6.1572, 0.0, 6.1572], [6.1572, 2.0524, 4.1048], [4.1048, 0.0, 8.2096], [4.1048, 2.0524, 10.262], [6.1572, 0.0, 10.262], [6.1572, 2.0524, 8.2096], [4.1048, 4.1048, 0.0], [4.1048, 6.1572, 2.0524], [6.1572, 4.1048, 2.0524], [6.1572, 6.1572, 0.0], [4.1048, 4.1048, 4.1048], [4.1048, 6.1572, 6.1572], [6.1572, 4.1048, 6.1572], [6.1572, 6.1572, 4.1048], [4.1048, 4.1048, 8.2096], [4.1048, 6.1572, 10.262], [6.1572, 4.1048, 10.262], [6.1572, 6.1572, 8.2096], [4.1048, 8.2096, 0.0], [4.1048, 10.262, 2.0524], [6.1572, 8.2096, 2.0524], [6.1572, 10.262, 0.0], [4.1048, 8.2096, 4.1048], [4.1048, 10.262, 6.1572], [6.1572, 8.2096, 6.1572], [6.1572, 10.262, 4.1048], [4.1048, 8.2096, 8.2096], [4.1048, 10.262, 10.262], [6.1572, 8.2096, 10.262], [6.1572, 10.262, 8.2096], [8.2096, 0.0, 0.0], [8.2096, 2.0524, 2.0524], [10.262, 0.0, 2.0524], [10.262, 2.0524, 0.0], [8.2096, 0.0, 4.1048], [8.2096, 2.0524, 6.1572], [10.262, 0.0, 6.1572], [10.262, 2.0524, 4.1048], [8.2096, 0.0, 8.2096], [8.2096, 2.0524, 10.262], [10.262, 0.0, 10.262], [10.262, 2.0524, 8.2096], [8.2096, 4.1048, 0.0], [8.2096, 6.1572, 2.0524], [10.262, 4.1048, 2.0524], [10.262, 6.1572, 0.0], [8.2096, 4.1048, 4.1048], [8.2096, 6.1572, 6.1572], [10.262, 4.1048, 6.1572], [10.262, 6.1572, 4.1048], [8.2096, 4.1048, 8.2096], [8.2096, 6.1572, 10.262], [10.262, 4.1048, 10.262], [10.262, 6.1572, 8.2096], [8.2096, 8.2096, 0.0], [8.2096, 10.262, 2.0524], [10.262, 8.2096, 2.0524], [10.262, 10.262, 0.0], [8.2096, 8.2096, 4.1048], [8.2096, 10.262, 6.1572], [10.262, 8.2096, 6.1572], [10.262, 10.262, 4.1048], [8.2096, 8.2096, 8.2096], [8.2096, 10.262, 10.262], [10.262, 8.2096, 10.262], [10.262, 10.262, 8.2096]]}, "relaxed_by_dft_angstrom": {"symbols": ["Ag", "Ag", "Ag", "Ag", "Ag", "Ag", "Ag", "Ag", "Ag", "Ag", "Ag", "Ag", "Ag", "Ag", "Ag", "Ag", "Ag", "Ag", "Ag", "Ag", "Ag", "Ag", "Ag", "Ag", "Ag", "Ag", "Ag", "Ag", "Ag", "Ag", "Ag", "Ag", "Ag", "Ag", "Ag", "Ag", "Ag", "Ag", "Ag", "Ag", "Ag", "Ag", "Ag", "Ag", "Ag", "Ag", "Ag", "Ag", "Ag", "Ag", "Ag", "Ag", "Ag", "Ag", "Ag", "Ag", "Ag", "Ag", "Ag", "Ag", "Ag", "Ag", "Ag", "Ag", "Ag", "Ag", "Ag", "Ag", "Ag", "Ag", "Ag", "Ag", "Ag", "Ag", "Ag", "Ag", "Ag", "Ag", "Ag", "Ag", "Ag", "Ag", "Ag", "Ag", "Ag", "Ag", "Ag", "Ag", "Ag", "Ag", "Ag", "Ag", "Ag", "Ag", "Ag", "Ag", "Ag", "Ag", "Ag", "Ag", "Ag", "Ag", "Ag", "Ag", "Ag", "Ag", "Ag", "Ag"], "cell": [[12.3144, 0.0, 0.0], [0.0, 12.3144, 0.0], [0.0, 0.0, 12.3144]], "positions": [[0.0, 0.0, 0.0], [0.0, 2.0524, 2.0524], [2.0524, 0.0, 2.0524], [2.0524, 2.0524, 0.0], [0.0, 0.0, 4.1048], [0.0, 2.0524, 6.1572], [2.0524, 0.0, 6.1572], [2.0524, 2.0524, 4.1048], [0.0, 0.0, 8.2096], [0.0, 2.0524, 10.262], [2.0524, 0.0, 10.262], [2.0524, 2.0524, 8.2096], [0.0, 4.1048, 0.0], [0.0, 6.1572, 2.0524], [2.0524, 4.1048, 2.0524], [2.0524, 6.1572, 0.0], [0.0, 4.1048, 4.1048], [0.0, 6.1572, 6.1572], [2.0524, 4.1048, 6.1572], [2.0524, 6.1572, 4.1048], [0.0, 4.1048, 8.2096], [0.0, 6.1572, 10.262], [2.0524, 4.1048, 10.262], [2.0524, 6.1572, 8.2096], [0.0, 8.2096, 0.0], [0.0, 10.262, 2.0524], [2.0524, 8.2096, 2.0524], [2.0524, 10.262, 0.0], [0.0, 8.2096, 4.1048], [0.0, 10.262, 6.1572], [2.0524, 8.2096, 6.1572], [2.0524, 10.262, 4.1048], [0.0, 8.2096, 8.2096], [0.0, 10.262, 10.262], [2.0524, 8.2096, 10.262], [2.0524, 10.262, 8.2096], [4.1048, 0.0, 0.0], [4.1048, 2.0524, 2.0524], [6.1572, 0.0, 2.0524], [6.1572, 2.0524, 0.0], [4.1048, 0.0, 4.1048], [4.1048, 2.0524, 6.1572], [6.1572, 0.0, 6.1572], [6.1572, 2.0524, 4.1048], [4.1048, 0.0, 8.2096], [4.1048, 2.0524, 10.262], [6.1572, 0.0, 10.262], [6.1572, 2.0524, 8.2096], [4.1048, 4.1048, 0.0], [4.1048, 6.1572, 2.0524], [6.1572, 4.1048, 2.0524], [6.1572, 6.1572, 0.0], [4.1048, 4.1048, 4.1048], [4.1048, 6.1572, 6.1572], [6.1572, 4.1048, 6.1572], [6.1572, 6.1572, 4.1048], [4.1048, 4.1048, 8.2096], [4.1048, 6.1572, 10.262], [6.1572, 4.1048, 10.262], [6.1572, 6.1572, 8.2096], [4.1048, 8.2096, 0.0], [4.1048, 10.262, 2.0524], [6.1572, 8.2096, 2.0524], [6.1572, 10.262, 0.0], [4.1048, 8.2096, 4.1048], [4.1048, 10.262, 6.1572], [6.1572, 8.2096, 6.1572], [6.1572, 10.262, 4.1048], [4.1048, 8.2096, 8.2096], [4.1048, 10.262, 10.262], [6.1572, 8.2096, 10.262], [6.1572, 10.262, 8.2096], [8.2096, 0.0, 0.0], [8.2096, 2.0524, 2.0524], [10.262, 0.0, 2.0524], [10.262, 2.0524, 0.0], [8.2096, 0.0, 4.1048], [8.2096, 2.0524, 6.1572], [10.262, 0.0, 6.1572], [10.262, 2.0524, 4.1048], [8.2096, 0.0, 8.2096], [8.2096, 2.0524, 10.262], [10.262, 0.0, 10.262], [10.262, 2.0524, 8.2096], [8.2096, 4.1048, 0.0], [8.2096, 6.1572, 2.0524], [10.262, 4.1048, 2.0524], [10.262, 6.1572, 0.0], [8.2096, 4.1048, 4.1048], [8.2096, 6.1572, 6.1572], [10.262, 4.1048, 6.1572], [10.262, 6.1572, 4.1048], [8.2096, 4.1048, 8.2096], [8.2096, 6.1572, 10.262], [10.262, 4.1048, 10.262], [10.262, 6.1572, 8.2096], [8.2096, 8.2096, 0.0], [8.2096, 10.262, 2.0524], [10.262, 8.2096, 2.0524], [10.262, 10.262, 0.0], [8.2096, 8.2096, 4.1048], [8.2096, 10.262, 6.1572], [10.262, 8.2096, 6.1572], [10.262, 10.262, 4.1048], [8.2096, 8.2096, 8.2096], [8.2096, 10.262, 10.262], [10.262, 8.2096, 10.262], [10.262, 10.262, 8.2096]]}}, {"cell": "grain with one Re", "site": "in place of one Ag, 12 neighbours at 2.88 Å and the next at 4.12, +2.0 µB", "energy_from_the_grain_eV": 0.0, "dft_version": "0.2.0", "k_mesh": [6, 6, 6], "energy_eV": -824498.8970223725, "stress_GPa": [[0.134, -0.0, -0.0], [-0.0, 0.134, 0.0], [-0.0, 0.0, 0.134]], "total_site_moment_bohr_magnetons": 2.21, "start_made_by": "relaxation in the learned potential PET-OMat", "start_angstrom": {"symbols": ["Re", "Ag", "Ag", "Ag", "Ag", "Ag", "Ag", "Ag", "Ag", "Ag", "Ag", "Ag", "Ag", "Ag", "Ag", "Ag", "Ag", "Ag", "Ag", "Ag", "Ag", "Ag", "Ag", "Ag", "Ag", "Ag", "Ag", "Ag", "Ag", "Ag", "Ag", "Ag", "Ag", "Ag", "Ag", "Ag", "Ag", "Ag", "Ag", "Ag", "Ag", "Ag", "Ag", "Ag", "Ag", "Ag", "Ag", "Ag", "Ag", "Ag", "Ag", "Ag", "Ag", "Ag", "Ag", "Ag", "Ag", "Ag", "Ag", "Ag", "Ag", "Ag", "Ag", "Ag", "Ag", "Ag", "Ag", "Ag", "Ag", "Ag", "Ag", "Ag", "Ag", "Ag", "Ag", "Ag", "Ag", "Ag", "Ag", "Ag", "Ag", "Ag", "Ag", "Ag", "Ag", "Ag", "Ag", "Ag", "Ag", "Ag", "Ag", "Ag", "Ag", "Ag", "Ag", "Ag", "Ag", "Ag", "Ag", "Ag", "Ag", "Ag", "Ag", "Ag", "Ag", "Ag", "Ag", "Ag"], "cell": [[12.3144, 0.0, 0.0], [0.0, 12.3144, 0.0], [0.0, 0.0, 12.3144]], "positions": [[0.001142, 0.002503, 0.005775], [0.001142, 2.032587, 2.035859], [2.031226, 0.002503, 2.035859], [2.031226, 2.032587, 0.005775], [0.001142, 0.002503, 4.120989], [0.001142, 2.056025, 6.162975], [2.054663, 0.002503, 6.162975], [2.050471, 2.051833, 4.107382], [0.001142, 0.002503, 8.204961], [0.001142, 2.032587, 10.290091], [2.031226, 0.002503, 10.290091], [2.050471, 2.051833, 8.218568], [0.001142, 4.117717, 0.005775], [0.001142, 6.159703, 2.059297], [2.050471, 4.10411, 2.055105], [2.054663, 6.159703, 0.005775], [0.001142, 4.099093, 4.102365], [0.001142, 6.159703, 6.162975], [2.051226, 4.105889, 6.162975], [2.051226, 6.159703, 4.109161], [0.001142, 4.099093, 8.223585], [0.001142, 6.159703, 10.266653], [2.050471, 4.10411, 10.270846], [2.051226, 6.159703, 8.21679], [0.001142, 8.201689, 0.005775], [0.001142, 10.286819, 2.035859], [2.050471, 8.215296, 2.055105], [2.031226, 10.286819, 0.005775], [0.001142, 8.220313, 4.102365], [0.001142, 10.263381, 6.162975], [2.051226, 8.213518, 6.162975], [2.050471, 10.267573, 4.107382], [0.001142, 8.220313, 8.223585], [0.001142, 10.286819, 10.290091], [2.050471, 8.215296, 10.270846], [2.050471, 10.267573, 8.218568], [4.116356, 0.002503, 0.005775], [4.102749, 2.051833, 2.055105], [6.158342, 0.002503, 2.059297], [6.158342, 2.056025, 0.005775], [4.097731, 0.002503, 4.102365], [4.104527, 2.052588, 6.162975], [6.158342, 0.002503, 6.162975], [6.158342, 2.052588, 4.109161], [4.097731, 0.002503, 8.223585], [4.102749, 2.051833, 10.270846], [6.158342, 0.002503, 10.266653], [6.158342, 2.052588, 8.21679], [4.097731, 4.099093, 0.005775], [4.104527, 6.159703, 2.05586], [6.158342, 4.105889, 2.05586], [6.158342, 6.159703, 0.005775], [4.104413, 4.105775, 4.109047], [4.104302, 6.159703, 6.162975], [6.158342, 4.105663, 6.162975], [6.158342, 6.159703, 4.108935], [4.104413, 4.105775, 8.216903], [4.104527, 6.159703, 10.27009], [6.158342, 4.105889, 10.27009], [6.158342, 6.159703, 8.217015], [4.097731, 8.220313, 0.005775], [4.102749, 10.267573, 2.055105], [6.158342, 8.213518, 2.05586], [6.158342, 10.263381, 0.005775], [4.104413, 8.213631, 4.109047], [4.104527, 10.266818, 6.162975], [6.158342, 8.213743, 6.162975], [6.158342, 10.266818, 4.109161], [4.104413, 8.213631, 8.216903], [4.102749, 10.267573, 10.270846], [6.158342, 8.213518, 10.27009], [6.158342, 10.266818, 8.21679], [8.200327, 0.002503, 0.005775], [8.213934, 2.051833, 2.055105], [10.285457, 0.002503, 2.035859], [10.285457, 2.032587, 0.005775], [8.218952, 0.002503, 4.102365], [8.212156, 2.052588, 6.162975], [10.26202, 0.002503, 6.162975], [10.266212, 2.051833, 4.107382], [8.218952, 0.002503, 8.223585], [8.213934, 2.051833, 10.270846], [10.285457, 0.002503, 10.290091], [10.266212, 2.051833, 8.218568], [8.218952, 4.099093, 0.005775], [8.212156, 6.159703, 2.05586], [10.266212, 4.10411, 2.055105], [10.26202, 6.159703, 0.005775], [8.21227, 4.105775, 4.109047], [8.212381, 6.159703, 6.162975], [10.265457, 4.105889, 6.162975], [10.265457, 6.159703, 4.109161], [8.21227, 4.105775, 8.216903], [8.212156, 6.159703, 10.27009], [10.266212, 4.10411, 10.270846], [10.265457, 6.159703, 8.21679], [8.218952, 8.220313, 0.005775], [8.213934, 10.267573, 2.055105], [10.266212, 8.215296, 2.055105], [10.285457, 10.286819, 0.005775], [8.21227, 8.213631, 4.109047], [8.212156, 10.266818, 6.162975], [10.265457, 8.213518, 6.162975], [10.266212, 10.267573, 4.107382], [8.21227, 8.213631, 8.216903], [8.213934, 10.267573, 10.270846], [10.266212, 8.215296, 10.270846], [10.266212, 10.267573, 8.218568]]}, "relaxed_by_dft_angstrom": {"symbols": ["Re", "Ag", "Ag", "Ag", "Ag", "Ag", "Ag", "Ag", "Ag", "Ag", "Ag", "Ag", "Ag", "Ag", "Ag", "Ag", "Ag", "Ag", "Ag", "Ag", "Ag", "Ag", "Ag", "Ag", "Ag", "Ag", "Ag", "Ag", "Ag", "Ag", "Ag", "Ag", "Ag", "Ag", "Ag", "Ag", "Ag", "Ag", "Ag", "Ag", "Ag", "Ag", "Ag", "Ag", "Ag", "Ag", "Ag", "Ag", "Ag", "Ag", "Ag", "Ag", "Ag", "Ag", "Ag", "Ag", "Ag", "Ag", "Ag", "Ag", "Ag", "Ag", "Ag", "Ag", "Ag", "Ag", "Ag", "Ag", "Ag", "Ag", "Ag", "Ag", "Ag", "Ag", "Ag", "Ag", "Ag", "Ag", "Ag", "Ag", "Ag", "Ag", "Ag", "Ag", "Ag", "Ag", "Ag", "Ag", "Ag", "Ag", "Ag", "Ag", "Ag", "Ag", "Ag", "Ag", "Ag", "Ag", "Ag", "Ag", "Ag", "Ag", "Ag", "Ag", "Ag", "Ag", "Ag", "Ag"], "cell": [[12.3144, 0.0, 0.0], [0.0, 12.3144, 0.0], [0.0, 0.0, 12.3144]], "positions": [[0.001142, 0.002503, 0.005775], [0.001142, 2.038658, 2.04193], [2.037297, 0.002503, 2.04193], [2.037297, 2.038658, 0.005775], [0.001142, 0.002503, 4.125304], [0.001142, 2.058372, 6.162975], [2.05701, 0.002503, 6.162975], [2.051117, 2.052478, 4.108352], [0.001142, 0.002503, 8.200646], [0.001142, 2.038658, 10.28402], [2.037297, 0.002503, 10.28402], [2.051117, 2.052478, 8.217598], [0.001142, 4.122032, 0.005775], [0.001142, 6.159703, 2.061644], [2.051117, 4.10508, 2.05575], [2.05701, 6.159703, 0.005775], [0.001142, 4.101042, 4.104315], [0.001142, 6.159703, 6.162975], [2.05263, 4.107098, 6.162975], [2.05263, 6.159703, 4.11037], [0.001142, 4.101042, 8.221636], [0.001142, 6.159703, 10.264306], [2.051117, 4.10508, 10.2702], [2.05263, 6.159703, 8.21558], [0.001142, 8.197374, 0.005775], [0.001142, 10.280748, 2.04193], [2.051117, 8.214326, 2.05575], [2.037297, 10.280748, 0.005775], [0.001142, 8.218364, 4.104315], [0.001142, 10.261034, 6.162975], [2.05263, 8.212308, 6.162975], [2.051117, 10.266928, 4.108352], [0.001142, 8.218364, 8.221636], [0.001142, 10.280748, 10.28402], [2.051117, 8.214326, 10.2702], [2.051117, 10.266928, 8.217598], [4.12067, 0.002503, 0.005775], [4.103718, 2.052478, 2.05575], [6.158342, 0.002503, 2.061644], [6.158342, 2.058372, 0.005775], [4.099681, 0.002503, 4.104315], [4.105737, 2.053991, 6.162975], [6.158342, 0.002503, 6.162975], [6.158342, 2.053991, 4.11037], [4.099681, 0.002503, 8.221636], [4.103718, 2.052478, 10.2702], [6.158342, 0.002503, 10.264306], [6.158342, 2.053991, 8.21558], [4.099681, 4.101042, 0.005775], [4.105737, 6.159703, 2.057263], [6.158342, 4.107098, 2.057263], [6.158342, 6.159703, 0.005775], [4.10491, 4.106271, 4.109543], [4.105382, 6.159703, 6.162975], [6.158342, 4.106743, 6.162975], [6.158342, 6.159703, 4.110015], [4.10491, 4.106271, 8.216407], [4.105737, 6.159703, 10.268687], [6.158342, 4.107098, 10.268687], [6.158342, 6.159703, 8.215935], [4.099681, 8.218364, 0.005775], [4.103718, 10.266928, 2.05575], [6.158342, 8.212308, 2.057263], [6.158342, 10.261034, 0.005775], [4.10491, 8.213135, 4.109543], [4.105737, 10.265415, 6.162975], [6.158342, 8.212663, 6.162975], [6.158342, 10.265415, 4.11037], [4.10491, 8.213135, 8.216407], [4.103718, 10.266928, 10.2702], [6.158342, 8.212308, 10.268687], [6.158342, 10.265415, 8.21558], [8.196013, 0.002503, 0.005775], [8.212965, 2.052478, 2.05575], [10.279386, 0.002503, 2.04193], [10.279386, 2.038658, 0.005775], [8.217002, 0.002503, 4.104315], [8.210946, 2.053991, 6.162975], [10.259673, 0.002503, 6.162975], [10.265566, 2.052478, 4.108352], [8.217002, 0.002503, 8.221636], [8.212965, 2.052478, 10.2702], [10.279386, 0.002503, 10.28402], [10.265566, 2.052478, 8.217598], [8.217002, 4.101042, 0.005775], [8.210946, 6.159703, 2.057263], [10.265566, 4.10508, 2.05575], [10.259673, 6.159703, 0.005775], [8.211774, 4.106271, 4.109543], [8.211302, 6.159703, 6.162975], [10.264054, 4.107098, 6.162975], [10.264054, 6.159703, 4.11037], [8.211774, 4.106271, 8.216407], [8.210946, 6.159703, 10.268687], [10.265566, 4.10508, 10.2702], [10.264054, 6.159703, 8.21558], [8.217002, 8.218364, 0.005775], [8.212965, 10.266928, 2.05575], [10.265566, 8.214326, 2.05575], [10.279386, 10.280748, 0.005775], [8.211774, 8.213135, 4.109543], [8.210946, 10.265415, 6.162975], [10.264054, 8.212308, 6.162975], [10.265566, 10.266928, 4.108352], [8.211774, 8.213135, 8.216407], [8.212965, 10.266928, 10.2702], [10.265566, 8.214326, 10.2702], [10.265566, 10.266928, 8.217598]]}}, {"cell": "clean Σ5(210) tilt boundary", "dft_version": "0.2.0", "k_mesh": [4, 4, 2], "energy_eV": -669141.2362920506, "stress_GPa": [[1.3057, 0.0132, -0.051], [0.0132, 1.2014, -0.0034], [-0.051, -0.0034, -0.1308]], "total_site_moment_bohr_magnetons": 0.0, "start_made_by": "relaxation in the learned potential PET-OMat", "start_angstrom": {"symbols": ["Ag", "Ag", "Ag", "Ag", "Ag", "Ag", "Ag", "Ag", "Ag", "Ag", "Ag", "Ag", "Ag", "Ag", "Ag", "Ag", "Ag", "Ag", "Ag", "Ag", "Ag", "Ag", "Ag", "Ag", "Ag", "Ag", "Ag", "Ag", "Ag", "Ag", "Ag", "Ag", "Ag", "Ag", "Ag", "Ag", "Ag", "Ag", "Ag", "Ag", "Ag", "Ag", "Ag", "Ag", "Ag", "Ag", "Ag", "Ag", "Ag", "Ag", "Ag", "Ag", "Ag", "Ag", "Ag", "Ag", "Ag", "Ag", "Ag", "Ag", "Ag", "Ag", "Ag", "Ag", "Ag", "Ag", "Ag", "Ag", "Ag", "Ag", "Ag", "Ag", "Ag", "Ag", "Ag", "Ag", "Ag", "Ag", "Ag", "Ag", "Ag", "Ag", "Ag", "Ag", "Ag", "Ag", "Ag", "Ag"], "cell": [[8.2096, 0.0, 0.0], [0.0, 9.178612, 0.0], [-2.086607, -0.99435, 21.018016]], "positions": [[4.089024, 8.256293, 16.627989], [6.142003, 0.903099, 17.234686], [4.088238, 2.681106, 18.264628], [4.086568, -0.025591, 19.234458], [6.138613, 1.785437, 20.091038], [6.138216, -0.969937, 21.029287], [2.067226, 1.858345, 0.949521], [4.119271, 3.669373, 1.806101], [4.117601, 0.962676, 2.775931], [2.063837, 2.740683, 3.805873], [2.064415, -0.023205, 4.41257], [4.09485, 1.889257, 15.314004], [6.152598, 3.696164, 14.006377], [2.047159, 0.931087, 13.394127], [4.10083, 2.707846, 12.372194], [4.102263, 0.012988, 11.399989], [2.05052, 1.821891, 10.520279], [4.103576, 3.630794, 9.64057], [4.10501, 0.935936, 8.668365], [6.158681, 2.712695, 7.646432], [2.053241, -0.052382, 7.034182], [4.11099, 1.754525, 5.726555], [6.141424, 3.666987, 16.627989], [-0.015197, 5.492405, 17.234686], [6.140638, 7.270412, 18.264628], [6.138968, 4.563715, 19.234458], [-0.018587, 6.374743, 20.091038], [-0.018984, 3.619369, 21.029287], [4.119626, 6.447651, 0.949521], [6.171671, 8.258678, 1.806101], [6.170001, 5.551982, 2.775931], [4.116237, 7.329989, 3.805873], [4.116815, 4.566101, 4.41257], [6.14725, 6.478562, 15.314004], [-0.004602, 8.28547, 14.006377], [4.099559, 5.520393, 13.394127], [6.15323, 7.297152, 12.372194], [6.154663, 4.602294, 11.399989], [4.10292, 6.411197, 10.520279], [6.155976, 8.2201, 9.64057], [6.15741, 5.525242, 8.668365], [0.001481, 7.302001, 7.646432], [4.105641, 4.536924, 7.034182], [6.16339, 6.343831, 5.726555], [-0.015776, 8.256293, 16.627989], [2.037203, 0.903099, 17.234686], [-0.016562, 2.681106, 18.264628], [-0.018232, -0.025591, 19.234458], [2.033813, 1.785437, 20.091038], [2.033416, -0.969937, 21.029287], [6.172026, 1.858345, 0.949521], [0.014471, 3.669373, 1.806101], [0.012801, 0.962676, 2.775931], [6.168637, 2.740683, 3.805873], [6.169215, -0.023205, 4.41257], [-0.00995, 1.889257, 15.314004], [2.047798, 3.696164, 14.006377], [6.151959, 0.931087, 13.394127], [-0.00397, 2.707846, 12.372194], [-0.002537, 0.012988, 11.399989], [6.15532, 1.821891, 10.520279], [-0.001224, 3.630794, 9.64057], [0.00021, 0.935936, 8.668365], [2.053881, 2.712695, 7.646432], [6.158041, -0.052382, 7.034182], [0.00619, 1.754525, 5.726555], [2.036624, 3.666987, 16.627989], [4.089603, 5.492405, 17.234686], [2.035838, 7.270412, 18.264628], [2.034168, 4.563715, 19.234458], [4.086213, 6.374743, 20.091038], [4.085816, 3.619369, 21.029287], [0.014826, 6.447651, 0.949521], [2.066871, 8.258678, 1.806101], [2.065201, 5.551982, 2.775931], [0.011437, 7.329989, 3.805873], [0.012015, 4.566101, 4.41257], [2.04245, 6.478562, 15.314004], [4.100198, 8.28547, 14.006377], [-0.005241, 5.520393, 13.394127], [2.04843, 7.297152, 12.372194], [2.049863, 4.602294, 11.399989], [-0.00188, 6.411197, 10.520279], [2.051176, 8.2201, 9.64057], [2.05261, 5.525242, 8.668365], [4.106281, 7.302001, 7.646432], [0.000841, 4.536924, 7.034182], [2.05859, 6.343831, 5.726555]]}, "relaxed_by_dft_angstrom": {"symbols": ["Ag", "Ag", "Ag", "Ag", "Ag", "Ag", "Ag", "Ag", "Ag", "Ag", "Ag", "Ag", "Ag", "Ag", "Ag", "Ag", "Ag", "Ag", "Ag", "Ag", "Ag", "Ag", "Ag", "Ag", "Ag", "Ag", "Ag", "Ag", "Ag", "Ag", "Ag", "Ag", "Ag", "Ag", "Ag", "Ag", "Ag", "Ag", "Ag", "Ag", "Ag", "Ag", "Ag", "Ag", "Ag", "Ag", "Ag", "Ag", "Ag", "Ag", "Ag", "Ag", "Ag", "Ag", "Ag", "Ag", "Ag", "Ag", "Ag", "Ag", "Ag", "Ag", "Ag", "Ag", "Ag", "Ag", "Ag", "Ag", "Ag", "Ag", "Ag", "Ag", "Ag", "Ag", "Ag", "Ag", "Ag", "Ag", "Ag", "Ag", "Ag", "Ag", "Ag", "Ag", "Ag", "Ag", "Ag", "Ag"], "cell": [[8.2096, 0.0, 0.0], [0.0, 9.178612, 0.0], [-2.086607, -0.99435, 21.018016]], "positions": [[4.089024, 8.256293, 16.627989], [6.142003, 0.903099, 17.234686], [4.088238, 2.681106, 18.264628], [4.086568, -0.025591, 19.234458], [6.138613, 1.785437, 20.091038], [6.138216, -0.969937, 21.029287], [2.067226, 1.858345, 0.949521], [4.119271, 3.669373, 1.806101], [4.117601, 0.962676, 2.775931], [2.063837, 2.740683, 3.805873], [2.064415, -0.023205, 4.41257], [4.09485, 1.889257, 15.314004], [6.152598, 3.696164, 14.006377], [2.047159, 0.931087, 13.394127], [4.10083, 2.707846, 12.372194], [4.102263, 0.012988, 11.399989], [2.05052, 1.821891, 10.520279], [4.103576, 3.630794, 9.64057], [4.10501, 0.935936, 8.668365], [6.158681, 2.712695, 7.646432], [2.053241, -0.052382, 7.034182], [4.11099, 1.754525, 5.726555], [6.141424, 3.666987, 16.627989], [-0.015197, 5.492405, 17.234686], [6.140638, 7.270412, 18.264628], [6.138968, 4.563715, 19.234458], [-0.018587, 6.374743, 20.091038], [-0.018984, 3.619369, 21.029287], [4.119626, 6.447651, 0.949521], [6.171671, 8.258679, 1.806101], [6.170001, 5.551982, 2.775931], [4.116237, 7.329989, 3.805873], [4.116815, 4.566101, 4.41257], [6.14725, 6.478563, 15.314004], [-0.004602, 8.28547, 14.006377], [4.099559, 5.520393, 13.394127], [6.15323, 7.297152, 12.372194], [6.154663, 4.602294, 11.399989], [4.10292, 6.411197, 10.520279], [6.155976, 8.2201, 9.64057], [6.15741, 5.525242, 8.668365], [0.001481, 7.302001, 7.646432], [4.105641, 4.536924, 7.034182], [6.16339, 6.343831, 5.726555], [-0.015776, 8.256293, 16.627989], [2.037203, 0.903099, 17.234686], [-0.016562, 2.681106, 18.264628], [-0.018232, -0.025591, 19.234458], [2.033813, 1.785437, 20.091038], [2.033416, -0.969937, 21.029287], [6.172026, 1.858345, 0.949521], [0.014471, 3.669373, 1.806101], [0.012801, 0.962676, 2.775931], [6.168637, 2.740683, 3.805873], [6.169215, -0.023205, 4.41257], [-0.00995, 1.889257, 15.314004], [2.047798, 3.696164, 14.006377], [6.151959, 0.931087, 13.394127], [-0.00397, 2.707846, 12.372194], [-0.002537, 0.012988, 11.399989], [6.15532, 1.821891, 10.520279], [-0.001224, 3.630794, 9.64057], [0.00021, 0.935936, 8.668365], [2.053881, 2.712695, 7.646432], [6.158041, -0.052382, 7.034182], [0.00619, 1.754525, 5.726555], [2.036624, 3.666987, 16.627989], [4.089603, 5.492405, 17.234686], [2.035838, 7.270412, 18.264628], [2.034168, 4.563715, 19.234458], [4.086213, 6.374743, 20.091038], [4.085816, 3.619369, 21.029287], [0.014826, 6.447651, 0.949521], [2.066871, 8.258679, 1.806101], [2.065201, 5.551982, 2.775931], [0.011437, 7.329989, 3.805873], [0.012015, 4.566101, 4.41257], [2.04245, 6.478563, 15.314004], [4.100198, 8.28547, 14.006377], [-0.005241, 5.520393, 13.394127], [2.04843, 7.297152, 12.372194], [2.049863, 4.602294, 11.399989], [-0.00188, 6.411197, 10.520279], [2.051176, 8.2201, 9.64057], [2.05261, 5.525242, 8.668365], [4.106281, 7.302001, 7.646432], [0.000841, 4.536924, 7.034182], [2.05859, 6.343831, 5.726555]]}}, {"cell": "Σ5(210) tilt boundary with one Re", "site": "in place of one Ag, 0.0 Å from site 6, 12 neighbours at 2.76–2.95 Å and the next at 4.08, +1.8 µB", "energy_from_the_grain_eV": -0.062, "dft_version": "0.2.0", "k_mesh": [4, 4, 2], "energy_eV": -672414.6908277305, "stress_GPa": [[1.4033, 0.0082, -0.0424], [0.0082, 1.3835, 0.0356], [-0.0424, 0.0356, 0.0637]], "total_site_moment_bohr_magnetons": 1.92, "start_made_by": "relaxation in the learned potential PET-OMat", "start_angstrom": {"symbols": ["Ag", "Ag", "Ag", "Ag", "Ag", "Ag", "Ag", "Ag", "Ag", "Ag", "Ag", "Ag", "Ag", "Ag", "Ag", "Ag", "Ag", "Ag", "Ag", "Ag", "Ag", "Ag", "Ag", "Ag", "Ag", "Ag", "Ag", "Ag", "Ag", "Ag", "Ag", "Ag", "Ag", "Ag", "Ag", "Ag", "Ag", "Ag", "Ag", "Ag", "Ag", "Ag", "Ag", "Ag", "Ag", "Ag", "Ag", "Ag", "Ag", "Ag", "Ag", "Ag", "Ag", "Ag", "Ag", "Ag", "Ag", "Ag", "Ag", "Ag", "Ag", "Ag", "Ag", "Ag", "Ag", "Ag", "Ag", "Ag", "Ag", "Ag", "Ag", "Ag", "Ag", "Re", "Ag", "Ag", "Ag", "Ag", "Ag", "Ag", "Ag", "Ag", "Ag", "Ag", "Ag", "Ag", "Ag", "Ag"], "cell": [[8.2096, 0.0, 0.0], [0.0, 9.178612, 0.0], [-2.086607, -0.99435, 21.018016]], "positions": [[4.085913, 8.242304, 16.645361], [6.141027, 0.886823, 17.249636], [4.08629, 2.662492, 18.278704], [4.085041, -0.050112, 19.259218], [6.133635, 1.76849, 20.10472], [6.157378, -0.992915, 21.05555], [2.065945, 1.823164, 0.964823], [4.112433, 3.663236, 1.814978], [4.093437, 0.93499, 2.768942], [2.063691, 2.764801, 3.813279], [2.065587, -0.019417, 4.412245], [4.095366, 1.88301, 15.330495], [6.153377, 3.706053, 14.019165], [2.047894, 0.944041, 13.398141], [4.102175, 2.720424, 12.380728], [4.103571, 0.024674, 11.406909], [2.05284, 1.836339, 10.521404], [4.103521, 3.644975, 9.641381], [4.107401, 0.950278, 8.671591], [6.158994, 2.72926, 7.656472], [2.054002, -0.025953, 7.040378], [4.116492, 1.771203, 5.721751], [6.138979, 3.655825, 16.64184], [-0.017815, 5.477906, 17.272844], [6.139557, 7.257566, 18.279734], [6.136625, 4.544712, 19.251563], [-0.019408, 6.36298, 20.123367], [-0.020025, 3.581597, 21.03583], [4.092964, 6.458835, 0.961524], [6.171004, 8.253867, 1.799697], [6.170238, 5.559435, 2.77487], [4.084437, 7.350348, 3.751063], [4.122254, 4.583829, 4.41219], [6.148742, 6.4748, 15.327533], [-0.003316, 8.297396, 14.011089], [4.102575, 5.533612, 13.404033], [6.152979, 7.310587, 12.378647], [6.155339, 4.613678, 11.409296], [4.105395, 6.423283, 10.525751], [6.157368, 8.235347, 9.640888], [6.158071, 5.539976, 8.672607], [0.00205, 7.318407, 7.651598], [4.10947, 4.557883, 7.033407], [6.164137, 6.386199, 5.693612], [-0.017431, 8.237944, 16.634113], [2.033138, 0.887908, 17.247925], [-0.018317, 2.667393, 18.277889], [-0.019576, -0.03651, 19.235287], [2.036145, 1.76774, 20.103505], [2.011176, -0.992622, 21.057267], [6.170203, 1.848119, 0.960167], [0.019125, 3.663855, 1.815349], [0.036455, 0.935806, 2.768983], [6.168686, 2.73213, 3.781143], [6.168919, -0.025392, 4.40541], [-0.010796, 1.88955, 15.324383], [2.051555, 3.707647, 14.018158], [6.154433, 0.943926, 13.396054], [-0.001301, 2.722176, 12.378788], [-0.000371, 0.026574, 11.402372], [6.155976, 1.835744, 10.526193], [0.001904, 3.645751, 9.642338], [-0.000809, 0.951777, 8.669152], [2.054373, 2.729334, 7.636023], [6.157818, -0.034889, 7.03005], [0.003223, 1.771822, 5.72104], [2.033383, 3.656018, 16.641197], [4.086463, 5.479437, 17.251006], [2.033085, 7.257933, 18.281217], [2.033984, 4.544314, 19.250302], [4.085337, 6.357374, 20.100867], [4.083886, 3.618825, 21.051241], [0.039218, 6.458241, 0.96135], [2.065554, 8.263282, 1.806541], [2.065876, 5.578739, 2.768952], [0.044055, 7.350404, 3.751202], [0.007179, 4.583923, 4.411884], [2.03956, 6.472688, 15.327824], [4.102453, 8.299785, 14.020897], [-0.00503, 5.532259, 13.40127], [2.052555, 7.307906, 12.382666], [2.052294, 4.614572, 11.406941], [-0.000638, 6.424001, 10.528037], [2.052536, 8.231795, 9.64838], [2.052763, 5.536892, 8.669833], [4.106006, 7.318426, 7.651802], [-0.003388, 4.55728, 7.032895], [2.058941, 6.355172, 5.743092]]}, "relaxed_by_dft_angstrom": {"symbols": ["Ag", "Ag", "Ag", "Ag", "Ag", "Ag", "Ag", "Ag", "Ag", "Ag", "Ag", "Ag", "Ag", "Ag", "Ag", "Ag", "Ag", "Ag", "Ag", "Ag", "Ag", "Ag", "Ag", "Ag", "Ag", "Ag", "Ag", "Ag", "Ag", "Ag", "Ag", "Ag", "Ag", "Ag", "Ag", "Ag", "Ag", "Ag", "Ag", "Ag", "Ag", "Ag", "Ag", "Ag", "Ag", "Ag", "Ag", "Ag", "Ag", "Ag", "Ag", "Ag", "Ag", "Ag", "Ag", "Ag", "Ag", "Ag", "Ag", "Ag", "Ag", "Ag", "Ag", "Ag", "Ag", "Ag", "Ag", "Ag", "Ag", "Ag", "Ag", "Ag", "Ag", "Re", "Ag", "Ag", "Ag", "Ag", "Ag", "Ag", "Ag", "Ag", "Ag", "Ag", "Ag", "Ag", "Ag", "Ag"], "cell": [[8.2096, 0.0, 0.0], [0.0, 9.178612, 0.0], [-2.086607, -0.99435, 21.018016]], "positions": [[4.087976, 8.231483, 16.638311], [6.141702, 0.879058, 17.22595], [4.085514, 2.655954, 18.26945], [4.085602, -0.05232, 19.251659], [6.133297, 1.765845, 20.095195], [6.161059, -0.988394, 21.050408], [2.067247, 1.831322, 0.960033], [4.117865, 3.662147, 1.812962], [4.096526, 0.945618, 2.779984], [2.06533, 2.776253, 3.827315], [2.063226, -0.002168, 4.436665], [4.094584, 1.875841, 15.322681], [6.156996, 3.700957, 14.02205], [2.049769, 0.939722, 13.406155], [4.101964, 2.721655, 12.382111], [4.102803, 0.025458, 11.408989], [2.052048, 1.83504, 10.522343], [4.101422, 3.644059, 9.644684], [4.10831, 0.952009, 8.675929], [6.157931, 2.734739, 7.650415], [2.053592, -0.024781, 7.053371], [4.117232, 1.786755, 5.730138], [6.138872, 3.646251, 16.637015], [-0.017583, 5.468896, 17.251038], [6.13989, 7.255263, 18.274533], [6.137893, 4.545239, 19.248008], [-0.018834, 6.368164, 20.116195], [-0.020688, 3.583958, 21.028221], [4.090779, 6.453502, 0.961324], [6.170349, 8.2562, 1.800464], [6.170161, 5.568543, 2.775359], [4.083037, 7.356356, 3.771598], [4.126438, 4.594006, 4.415753], [6.148541, 6.460645, 15.325051], [-0.001791, 8.29513, 14.009625], [4.102648, 5.526409, 13.416036], [6.152713, 7.307399, 12.382394], [6.1552, 4.612705, 11.407531], [4.105862, 6.422449, 10.531014], [6.15625, 8.234089, 9.647326], [6.157846, 5.538239, 8.674948], [-0.000774, 7.323867, 7.649089], [4.110624, 4.56032, 7.032915], [6.163979, 6.393816, 5.706923], [-0.019067, 8.228212, 16.624207], [2.033209, 0.87805, 17.221452], [-0.017021, 2.664774, 18.266827], [-0.01803, -0.032625, 19.221321], [2.037226, 1.765933, 20.091782], [2.008682, -0.987548, 21.050639], [6.170122, 1.844468, 0.959378], [0.013661, 3.662681, 1.814835], [0.034542, 0.946541, 2.777198], [6.168866, 2.743264, 3.798164], [6.171894, -0.024009, 4.409915], [-0.010787, 1.878756, 15.316864], [2.047738, 3.704585, 14.017241], [6.153403, 0.937566, 13.403028], [-0.001862, 2.721557, 12.376513], [-0.001389, 0.026108, 11.401315], [6.156339, 1.835543, 10.526572], [0.003108, 3.645148, 9.643667], [-0.002783, 0.953082, 8.673289], [2.054242, 2.736368, 7.629503], [6.15709, -0.027874, 7.032089], [0.001015, 1.787094, 5.73063], [2.034425, 3.647112, 16.632707], [4.08802, 5.468512, 17.239885], [2.032948, 7.255585, 18.272245], [2.033529, 4.544547, 19.245852], [4.084164, 6.358993, 20.100837], [4.08445, 3.615023, 21.044022], [0.040302, 6.453768, 0.960267], [2.065797, 8.268018, 1.827341], [2.064423, 5.564056, 2.771211], [0.0461, 7.354849, 3.769704], [0.003395, 4.592928, 4.417304], [2.041048, 6.458703, 15.323723], [4.10166, 8.294875, 14.022013], [-0.005068, 5.527561, 13.411025], [2.05253, 7.305382, 12.384132], [2.05146, 4.617487, 11.403063], [-0.002836, 6.424299, 10.529409], [2.053412, 8.229878, 9.656363], [2.052753, 5.540286, 8.670241], [4.108135, 7.32312, 7.650255], [-0.00369, 4.560782, 7.0332], [2.057669, 6.360139, 5.749449]]}}, {"cell": "Σ5(210) tilt boundary with one Re", "site": "in place of one Ag, 0.0 Å from site 4, 12 neighbours at 2.79–2.98 Å and the next at 3.99, +2.0 µB", "energy_from_the_grain_eV": 0.013, "dft_version": "0.2.0", "k_mesh": [4, 4, 2], "energy_eV": -672414.6158433405, "stress_GPa": [[1.3916, 0.005, -0.0458], [0.005, 1.3291, -0.0011], [-0.0458, -0.0011, 0.0612]], "total_site_moment_bohr_magnetons": 2.22, "start_made_by": "relaxation in the learned potential PET-OMat", "start_angstrom": {"symbols": ["Ag", "Ag", "Ag", "Ag", "Ag", "Ag", "Ag", "Ag", "Re", "Ag", "Ag", "Ag", "Ag", "Ag", "Ag", "Ag", "Ag", "Ag", "Ag", "Ag", "Ag", "Ag", "Ag", "Ag", "Ag", "Ag", "Ag", "Ag", "Ag", "Ag", "Ag", "Ag", "Ag", "Ag", "Ag", "Ag", "Ag", "Ag", "Ag", "Ag", "Ag", "Ag", "Ag", "Ag", "Ag", "Ag", "Ag", "Ag", "Ag", "Ag", "Ag", "Ag", "Ag", "Ag", "Ag", "Ag", "Ag", "Ag", "Ag", "Ag", "Ag", "Ag", "Ag", "Ag", "Ag", "Ag", "Ag", "Ag", "Ag", "Ag", "Ag", "Ag", "Ag", "Ag", "Ag", "Ag", "Ag", "Ag", "Ag", "Ag", "Ag", "Ag", "Ag", "Ag", "Ag", "Ag", "Ag", "Ag"], "cell": [[8.2096, 0.0, 0.0], [0.0, 9.178612, 0.0], [-2.086607, -0.99435, 21.018016]], "positions": [[4.081913, 8.249835, 16.64326], [6.139392, 0.897426, 17.242961], [4.088971, 2.675087, 18.27552], [4.086486, -0.030682, 19.250198], [6.136829, 1.771687, 20.112576], [6.136335, -0.97725, 21.045368], [2.08007, 1.842914, 0.978358], [4.118344, 3.637338, 1.830764], [4.116679, 0.943766, 2.767503], [2.10581, 2.736995, 3.771315], [2.077953, 0.005093, 4.408655], [4.094047, 1.889758, 15.321697], [6.153886, 3.704331, 14.012117], [2.048767, 0.939158, 13.397592], [4.103785, 2.715055, 12.373407], [4.104296, 0.019134, 11.406148], [2.051081, 1.828419, 10.522578], [4.105227, 3.637709, 9.638221], [4.10575, 0.94445, 8.665155], [6.144286, 2.719929, 7.64534], [2.046197, -0.045114, 7.032171], [4.112387, 1.717974, 5.65027], [6.138832, 3.666013, 16.636022], [-0.016226, 5.488681, 17.253414], [6.139009, 7.266169, 18.280142], [6.138041, 4.554348, 19.250552], [-0.019261, 6.365564, 20.109006], [-0.018731, 3.608988, 21.043441], [4.118466, 6.417551, 0.95788], [6.148231, 8.26927, 1.825344], [6.180586, 5.560195, 2.780811], [4.116618, 7.380469, 3.783077], [4.11625, 4.625739, 4.413671], [6.146822, 6.47992, 15.327431], [-0.001421, 8.293252, 14.017465], [4.102564, 5.530011, 13.398231], [6.156043, 7.306577, 12.377997], [6.154621, 4.610863, 11.403203], [4.105435, 6.418454, 10.522518], [6.159448, 8.229524, 9.640838], [6.162351, 5.534482, 8.668384], [0.002338, 7.306142, 7.625297], [4.105593, 4.55253, 7.035471], [6.153748, 6.349848, 5.729005], [-0.013617, 8.250791, 16.642104], [2.034774, 0.900289, 17.253486], [-0.021246, 2.675053, 18.276756], [-0.020527, -0.030881, 19.250611], [2.032949, 1.782664, 20.093739], [2.032263, -0.967915, 21.068403], [6.155651, 1.841784, 0.979754], [0.012367, 3.667614, 1.805533], [0.012392, 0.965483, 2.78784], [6.125365, 2.736657, 3.771505], [6.155009, 0.005608, 4.409536], [-0.008949, 1.88959, 15.321967], [2.05222, 3.703151, 14.012078], [6.154377, 0.938779, 13.39829], [-0.001963, 2.716529, 12.376442], [-0.000486, 0.019711, 11.403028], [6.158426, 1.828249, 10.52233], [0.000913, 3.640343, 9.6451], [0.001432, 0.950704, 8.664081], [2.06983, 2.719541, 7.645472], [6.165964, -0.045417, 7.033452], [0.007037, 1.789101, 5.719242], [2.033245, 3.663039, 16.635614], [4.084904, 5.48854, 17.254918], [2.033509, 7.270413, 18.294346], [2.032402, 4.556114, 19.244944], [4.084743, 6.365234, 20.109052], [4.082051, 3.608563, 21.041813], [0.012968, 6.457308, 0.967741], [2.086993, 8.269026, 1.823332], [2.053565, 5.561211, 2.78106], [0.010653, 7.333329, 3.84227], [0.01135, 4.537788, 4.414075], [2.041932, 6.4758, 15.325574], [4.101421, 8.293274, 14.019111], [-0.003935, 5.528459, 13.396334], [2.050324, 7.305755, 12.376116], [2.053911, 4.61076, 11.403743], [-1.2e-05, 6.420342, 10.518762], [2.051024, 8.229406, 9.639961], [2.049208, 5.535004, 8.66888], [4.106111, 7.315466, 7.657269], [0.00151, 4.532947, 7.035515], [2.068317, 6.348489, 5.728277]]}, "relaxed_by_dft_angstrom": {"symbols": ["Ag", "Ag", "Ag", "Ag", "Ag", "Ag", "Ag", "Ag", "Re", "Ag", "Ag", "Ag", "Ag", "Ag", "Ag", "Ag", "Ag", "Ag", "Ag", "Ag", "Ag", "Ag", "Ag", "Ag", "Ag", "Ag", "Ag", "Ag", "Ag", "Ag", "Ag", "Ag", "Ag", "Ag", "Ag", "Ag", "Ag", "Ag", "Ag", "Ag", "Ag", "Ag", "Ag", "Ag", "Ag", "Ag", "Ag", "Ag", "Ag", "Ag", "Ag", "Ag", "Ag", "Ag", "Ag", "Ag", "Ag", "Ag", "Ag", "Ag", "Ag", "Ag", "Ag", "Ag", "Ag", "Ag", "Ag", "Ag", "Ag", "Ag", "Ag", "Ag", "Ag", "Ag", "Ag", "Ag", "Ag", "Ag", "Ag", "Ag", "Ag", "Ag", "Ag", "Ag", "Ag", "Ag", "Ag", "Ag"], "cell": [[8.2096, 0.0, 0.0], [0.0, 9.178612, 0.0], [-2.086607, -0.99435, 21.018016]], "positions": [[4.081825, 8.239392, 16.63947], [6.140527, 0.883814, 17.225557], [4.089565, 2.669777, 18.26427], [4.086725, -0.030631, 19.247465], [6.137481, 1.775594, 20.10182], [6.136077, -0.972503, 21.043454], [2.082092, 1.850523, 0.972935], [4.118715, 3.64718, 1.823033], [4.115947, 0.957798, 2.802891], [2.090234, 2.741731, 3.79503], [2.060648, -0.009215, 4.426257], [4.094789, 1.879623, 15.318333], [6.157614, 3.700437, 14.015009], [2.04949, 0.929363, 13.411121], [4.10375, 2.714571, 12.37899], [4.102328, 0.020378, 11.412085], [2.053079, 1.829928, 10.530496], [4.104406, 3.639346, 9.641823], [4.105338, 0.947328, 8.671498], [6.148853, 2.728492, 7.64808], [2.04597, -0.034507, 7.040825], [4.112116, 1.735194, 5.680315], [6.139927, 3.654228, 16.631735], [-0.014399, 5.47785, 17.23132], [6.139768, 7.259105, 18.272311], [6.13801, 4.556548, 19.2436], [-0.018742, 6.369179, 20.101055], [-0.019662, 3.611315, 21.035504], [4.117359, 6.424487, 0.952928], [6.14664, 8.274011, 1.82228], [6.176332, 5.560554, 2.778067], [4.115862, 7.375777, 3.79858], [4.116645, 4.612608, 4.415278], [6.147968, 6.466862, 15.325381], [-0.003512, 8.286087, 14.019572], [4.101624, 5.520073, 13.410256], [6.15388, 7.30266, 12.378418], [6.154092, 4.610468, 11.39943], [4.104066, 6.417999, 10.523405], [6.155443, 8.230971, 9.649027], [6.159704, 5.541923, 8.665464], [0.001878, 7.317492, 7.625729], [4.106011, 4.554573, 7.032304], [6.156678, 6.362186, 5.727716], [-0.011395, 8.240859, 16.637199], [2.035253, 0.89017, 17.23531], [-0.021206, 2.670775, 18.26594], [-0.021281, -0.030478, 19.247025], [2.032975, 1.787955, 20.079732], [2.031808, -0.963045, 21.062527], [6.153554, 1.851748, 0.973311], [0.012419, 3.668545, 1.805964], [0.012058, 0.968459, 2.784462], [6.142842, 2.742489, 3.797179], [6.171324, -0.006587, 4.42609], [-0.010333, 1.87665, 15.317886], [2.047307, 3.695679, 14.014181], [6.15384, 0.930997, 13.406465], [-0.002601, 2.710993, 12.378332], [-5.4e-05, 0.016776, 11.406941], [6.155105, 1.829529, 10.529172], [0.000921, 3.643277, 9.647585], [0.001608, 0.951971, 8.677603], [2.063866, 2.729271, 7.64525], [6.167039, -0.034645, 7.041147], [0.007165, 1.795908, 5.724926], [2.035069, 3.651252, 16.630172], [4.085804, 5.477977, 17.231118], [2.033798, 7.266277, 18.285284], [2.033735, 4.560375, 19.236694], [4.084106, 6.369327, 20.101086], [4.083978, 3.611556, 21.031899], [0.012802, 6.459521, 0.964261], [2.086998, 8.273776, 1.82128], [2.05717, 5.56221, 2.779922], [0.010864, 7.335335, 3.834096], [0.012497, 4.554708, 4.417487], [2.03977, 6.460775, 15.3232], [4.103842, 8.285239, 14.022412], [-0.002942, 5.522049, 13.395536], [2.051701, 7.302041, 12.378571], [2.052995, 4.610062, 11.402325], [-0.000501, 6.422401, 10.515928], [2.054804, 8.229093, 9.647596], [2.052215, 5.539348, 8.66728], [4.10643, 7.324753, 7.645034], [0.001178, 4.544121, 7.034005], [2.066558, 6.361234, 5.730301]]}}, {"cell": "Σ5(210) tilt boundary with one Re", "site": "in place of one Ag, 0.1 Å from site 2, 11 neighbours at 2.79–2.94 Å and the next at 3.90, +2.2 µB", "energy_from_the_grain_eV": 0.108, "dft_version": "0.2.0", "k_mesh": [4, 4, 2], "energy_eV": -672414.5216932179, "stress_GPa": [[1.4022, 0.0072, -0.0388], [0.0072, 1.3417, 0.0058], [-0.0388, 0.0058, 0.0421]], "total_site_moment_bohr_magnetons": 2.32, "start_made_by": "relaxation in the learned potential PET-OMat", "start_angstrom": {"symbols": ["Ag", "Ag", "Ag", "Ag", "Ag", "Ag", "Ag", "Ag", "Ag", "Ag", "Ag", "Ag", "Ag", "Ag", "Ag", "Ag", "Ag", "Ag", "Ag", "Ag", "Ag", "Ag", "Ag", "Ag", "Ag", "Ag", "Ag", "Ag", "Ag", "Ag", "Ag", "Ag", "Ag", "Ag", "Ag", "Ag", "Ag", "Ag", "Ag", "Ag", "Ag", "Ag", "Ag", "Ag", "Ag", "Ag", "Ag", "Ag", "Ag", "Ag", "Ag", "Ag", "Ag", "Ag", "Ag", "Ag", "Ag", "Re", "Ag", "Ag", "Ag", "Ag", "Ag", "Ag", "Ag", "Ag", "Ag", "Ag", "Ag", "Ag", "Ag", "Ag", "Ag", "Ag", "Ag", "Ag", "Ag", "Ag", "Ag", "Ag", "Ag", "Ag", "Ag", "Ag", "Ag", "Ag", "Ag", "Ag"], "cell": [[8.2096, 0.0, 0.0], [0.0, 9.178612, 0.0], [-2.086607, -0.99435, 21.018016]], "positions": [[4.086735, 8.200942, 16.638369], [6.144264, 0.849709, 17.225265], [4.09032, 2.630198, 18.258521], [4.087708, -0.067166, 19.239092], [6.140602, 1.743203, 20.087105], [6.140609, -1.008321, 21.037751], [2.067919, 1.824062, 0.953241], [4.120235, 3.636423, 1.813829], [4.117891, 0.932139, 2.786922], [2.065044, 2.711601, 3.808672], [2.064725, -0.052698, 4.427865], [4.209496, 1.843393, 15.253909], [6.151205, 3.692266, 14.007464], [2.046635, 0.968003, 13.439481], [4.08898, 2.75003, 12.384848], [4.098436, 0.067919, 11.414479], [2.048023, 1.881683, 10.533048], [4.097696, 3.693943, 9.657953], [4.098263, 0.990991, 8.680973], [6.155984, 2.765682, 7.684306], [2.049728, -0.003311, 7.051209], [4.113248, 1.770616, 5.737706], [6.143488, 3.639677, 16.635873], [0.00133, 5.442263, 17.233528], [6.142599, 7.221339, 18.273686], [6.141474, 4.517991, 19.238636], [-0.014449, 6.334984, 20.09621], [-0.013991, 3.578551, 21.029595], [4.120615, 6.410304, 0.950361], [6.173564, 8.225451, 1.812258], [6.172242, 5.519041, 2.780829], [4.117857, 7.300764, 3.802835], [4.117589, 4.539484, 4.425191], [6.146798, 6.443054, 15.336542], [-0.080454, 8.370168, 14.026472], [4.110397, 5.574359, 13.414221], [6.152499, 7.365948, 12.371683], [6.15318, 4.676599, 11.421369], [4.092178, 6.470355, 10.53985], [6.153477, 8.273864, 9.641598], [6.154608, 5.577345, 8.69339], [-0.005874, 7.355154, 7.660044], [4.107046, 4.588313, 7.048718], [6.162255, 6.35369, 5.737229], [-0.010105, 8.199467, 16.637639], [2.037765, 0.857307, 17.190663], [-0.014205, 2.630183, 18.258805], [-0.014674, -0.067209, 19.238676], [2.036467, 1.743105, 20.088106], [2.034549, -1.006622, 21.042093], [6.173572, 1.823447, 0.954214], [0.015876, 3.638554, 1.810141], [0.016152, 0.933367, 2.783914], [6.169975, 2.712091, 3.80661], [6.172486, -0.051947, 4.420115], [-0.123198, 1.842834, 15.254285], [2.046212, 3.750396, 14.013609], [6.151466, 0.984152, 13.238763], [0.004384, 2.748845, 12.385733], [-0.002668, 0.068169, 11.414729], [6.153203, 1.884128, 10.53971], [2.6e-05, 3.69396, 9.657701], [0.000914, 0.990586, 8.680572], [2.050858, 2.766307, 7.652048], [6.154488, 0.006853, 7.043109], [0.001616, 1.769956, 5.737011], [2.038048, 3.588563, 16.623313], [4.075506, 5.442814, 17.232327], [2.037643, 7.23453, 18.27536], [2.037164, 4.520743, 19.227745], [4.087142, 6.334656, 20.094546], [4.084614, 3.578855, 21.029496], [0.016794, 6.409851, 0.947818], [2.067454, 8.225768, 1.817234], [2.066948, 5.519266, 2.782372], [0.012723, 7.299123, 3.800835], [0.014506, 4.538201, 4.424036], [2.042444, 6.509572, 15.307746], [4.174318, 8.368532, 14.027005], [-0.019258, 5.574996, 13.415836], [2.046901, 7.358332, 12.427652], [2.046782, 4.663126, 11.419312], [0.005003, 6.471165, 10.539151], [2.048612, 8.278454, 9.664912], [2.049465, 5.582345, 8.681108], [4.106923, 7.355902, 7.661185], [-0.006536, 4.588044, 7.04764], [2.057678, 6.360522, 5.742861]]}, "relaxed_by_dft_angstrom": {"symbols": ["Ag", "Ag", "Ag", "Ag", "Ag", "Ag", "Ag", "Ag", "Ag", "Ag", "Ag", "Ag", "Ag", "Ag", "Ag", "Ag", "Ag", "Ag", "Ag", "Ag", "Ag", "Ag", "Ag", "Ag", "Ag", "Ag", "Ag", "Ag", "Ag", "Ag", "Ag", "Ag", "Ag", "Ag", "Ag", "Ag", "Ag", "Ag", "Ag", "Ag", "Ag", "Ag", "Ag", "Ag", "Ag", "Ag", "Ag", "Ag", "Ag", "Ag", "Ag", "Ag", "Ag", "Ag", "Ag", "Ag", "Ag", "Re", "Ag", "Ag", "Ag", "Ag", "Ag", "Ag", "Ag", "Ag", "Ag", "Ag", "Ag", "Ag", "Ag", "Ag", "Ag", "Ag", "Ag", "Ag", "Ag", "Ag", "Ag", "Ag", "Ag", "Ag", "Ag", "Ag", "Ag", "Ag", "Ag", "Ag"], "cell": [[8.2096, 0.0, 0.0], [0.0, 9.178612, 0.0], [-2.086607, -0.99435, 21.018016]], "positions": [[4.084149, 8.198737, 16.640606], [6.141666, 0.84616, 17.214779], [4.090348, 2.627269, 18.26121], [4.089857, -0.069243, 19.242754], [6.139941, 1.742353, 20.090545], [6.139859, -1.009661, 21.036519], [2.067609, 1.822613, 0.962671], [4.12028, 3.636352, 1.809863], [4.117339, 0.936136, 2.793335], [2.065746, 2.719838, 3.818539], [2.064573, -0.048315, 4.4303], [4.161182, 1.850294, 15.27804], [6.150972, 3.703377, 14.018862], [2.047067, 0.968139, 13.425612], [4.100407, 2.756086, 12.382188], [4.109387, 0.067841, 11.416968], [2.047511, 1.877579, 10.535557], [4.100807, 3.690206, 9.651846], [4.100535, 0.989109, 8.678117], [6.155513, 2.771049, 7.665011], [2.050171, 0.006862, 7.046797], [4.114592, 1.787924, 5.734986], [6.142707, 3.633304, 16.638872], [-0.000459, 5.436782, 17.229148], [6.141843, 7.219761, 18.269927], [6.140646, 4.516939, 19.24196], [-0.015071, 6.333082, 20.095504], [-0.015793, 3.579053, 21.031475], [4.120304, 6.410995, 0.954228], [6.173936, 8.226202, 1.812316], [6.171468, 5.523495, 2.780511], [4.118042, 7.308444, 3.814292], [4.120828, 4.54212, 4.422337], [6.148185, 6.458183, 15.335616], [-0.044879, 8.34975, 14.034417], [4.10908, 5.568008, 13.416668], [6.153256, 7.363935, 12.376519], [6.151671, 4.672567, 11.414065], [4.097678, 6.470721, 10.529031], [6.154246, 8.265903, 9.631269], [6.154894, 5.577916, 8.678994], [-0.004997, 7.361479, 7.632964], [4.104989, 4.594415, 7.038861], [6.162515, 6.365147, 5.725666], [-0.008898, 8.199859, 16.642044], [2.038126, 0.852285, 17.204023], [-0.016392, 2.625593, 18.262747], [-0.017391, -0.069654, 19.245368], [2.03624, 1.737944, 20.092445], [2.034985, -1.007871, 21.044477], [6.174255, 1.820442, 0.960933], [0.016191, 3.638025, 1.807723], [0.016402, 0.935621, 2.788139], [6.17016, 2.71835, 3.811884], [6.172822, -0.04807, 4.420655], [-0.076293, 1.849685, 15.280297], [2.047748, 3.740185, 14.013729], [6.151231, 0.97157, 13.312323], [-0.006756, 2.755874, 12.383211], [-0.013683, 0.066663, 11.416704], [6.153762, 1.872539, 10.541697], [-0.002822, 3.691518, 9.652232], [-0.001193, 0.989937, 8.676863], [2.051341, 2.773549, 7.646345], [6.154814, 0.014037, 7.03475], [0.003396, 1.786431, 5.732479], [2.03735, 3.588641, 16.623725], [4.075882, 5.436661, 17.227597], [2.036761, 7.228089, 18.279318], [2.035896, 4.515095, 19.234692], [4.086407, 6.333473, 20.094071], [4.085451, 3.577956, 21.030583], [0.016989, 6.410708, 0.951446], [2.06699, 8.227063, 1.817334], [2.066799, 5.523209, 2.785648], [0.013459, 7.305918, 3.813085], [0.012232, 4.541671, 4.421347], [2.04045, 6.481803, 15.311977], [4.141387, 8.349145, 14.033705], [-0.015762, 5.567646, 13.41387], [2.047923, 7.352045, 12.409775], [2.047913, 4.659271, 11.40927], [0.00051, 6.470259, 10.527652], [2.049282, 8.279644, 9.662733], [2.049356, 5.587582, 8.671526], [4.10678, 7.361988, 7.632294], [-0.005836, 4.592909, 7.037231], [2.059342, 6.3671, 5.730168]]}}, {"cell": "Σ5(210) tilt boundary with one Re", "site": "interstitial, 11 neighbours at 2.62–3.38 Å and the next at 4.12, +1.6 µB", "energy_from_the_grain_eV": 0.368, "dft_version": "0.2.0", "k_mesh": [4, 4, 2], "energy_eV": -680018.1610903525, "stress_GPa": [[0.314, 0.0114, -0.0333], [0.0114, 0.039, 0.0461], [-0.0333, 0.0461, -1.0791]], "total_site_moment_bohr_magnetons": 1.77, "start_made_by": "relaxation in the learned potential PET-OMat", "start_angstrom": {"symbols": ["Ag", "Ag", "Ag", "Ag", "Ag", "Ag", "Ag", "Ag", "Ag", "Ag", "Ag", "Ag", "Ag", "Ag", "Ag", "Ag", "Ag", "Ag", "Ag", "Ag", "Ag", "Ag", "Ag", "Ag", "Ag", "Ag", "Ag", "Ag", "Ag", "Ag", "Ag", "Ag", "Ag", "Ag", "Ag", "Ag", "Ag", "Ag", "Ag", "Ag", "Ag", "Ag", "Ag", "Ag", "Ag", "Ag", "Ag", "Ag", "Ag", "Ag", "Ag", "Ag", "Ag", "Ag", "Ag", "Ag", "Ag", "Ag", "Ag", "Ag", "Ag", "Ag", "Ag", "Ag", "Ag", "Ag", "Ag", "Ag", "Ag", "Ag", "Ag", "Ag", "Ag", "Ag", "Ag", "Ag", "Ag", "Ag", "Ag", "Ag", "Ag", "Ag", "Ag", "Ag", "Ag", "Ag", "Ag", "Ag", "Re"], "cell": [[8.2096, 0.0, 0.0], [0.0, 9.178612, 0.0], [-2.086607, -0.99435, 21.018016]], "positions": [[4.078416, 8.266581, 16.615199], [6.129841, 0.921809, 17.221642], [4.0834, 2.709911, 18.26348], [4.077517, 0.000726, 19.188688], [6.130043, 1.826638, 20.060793], [6.132026, -0.931569, 20.992624], [2.057719, 1.915746, 0.899815], [4.085965, 3.743126, 1.758785], [4.086162, 1.004765, 2.714006], [2.054885, 2.792662, 3.729455], [2.054644, 0.090016, 4.432605], [4.082972, 1.870049, 15.337698], [6.147633, 3.623506, 14.004848], [2.040892, 0.842933, 13.454169], [4.089871, 2.620478, 12.420051], [4.097434, -0.085339, 11.444216], [2.044416, 1.730763, 10.606816], [4.064723, 3.555926, 9.697241], [4.081983, 0.805338, 8.750012], [6.149895, 2.568028, 8.023658], [2.044612, -0.136534, 7.040099], [4.173483, 1.875702, 5.728641], [6.128764, 3.689611, 16.623091], [-0.027122, 5.509967, 17.243498], [6.131915, 7.292413, 18.249069], [6.123657, 4.600168, 19.225238], [-0.028602, 6.41564, 20.082328], [-0.029918, 3.677179, 20.98825], [4.134941, 6.51606, 0.933598], [6.161777, 8.321334, 1.801899], [6.160749, 5.606989, 2.831423], [4.092031, 7.444, 3.760015], [3.991876, 4.681075, 4.388478], [6.141413, 6.440697, 15.32031], [5.3e-05, 8.186275, 14.026646], [4.095053, 5.432567, 13.412922], [6.150199, 7.215667, 12.400943], [6.148976, 4.518606, 11.383373], [4.144389, 6.336642, 10.546187], [6.150442, 8.116806, 9.634196], [6.152114, 5.392135, 8.495406], [-0.014982, 7.248698, 7.678983], [3.832087, 4.496559, 7.064563], [6.160244, 6.65344, 5.658176], [-0.027037, 8.274806, 16.630984], [2.029164, 0.920341, 17.228713], [-0.031806, 2.706792, 18.252749], [-0.027264, 0.007272, 19.215486], [2.023739, 1.828764, 20.058835], [2.020574, -0.931788, 20.992079], [6.16157, 1.883594, 0.842776], [0.027417, 3.743295, 1.759164], [0.02628, 1.005559, 2.713716], [6.160505, 2.770261, 3.491219], [6.161256, 0.116025, 4.400691], [-0.013458, 1.870976, 15.336681], [2.04218, 3.614989, 14.044047], [6.146709, 0.83635, 13.495466], [-0.003448, 2.621547, 12.418547], [-0.008574, -0.087031, 11.449718], [6.149865, 1.693479, 10.674307], [0.025987, 3.557202, 9.695589], [0.009314, 0.806669, 8.752715], [2.04628, 2.534695, 7.781852], [6.152305, -0.033627, 7.043763], [-0.072448, 1.877112, 5.730924], [2.027906, 3.688821, 16.652632], [4.081253, 5.510596, 17.239237], [2.024435, 7.290173, 18.247521], [2.031401, 4.603613, 19.238036], [4.077569, 6.422559, 20.07418], [4.076986, 3.672471, 21.028853], [-0.020601, 6.515101, 0.928658], [2.057021, 8.335434, 1.791556], [2.054057, 5.647405, 2.684545], [0.017768, 7.442643, 3.755748], [0.115047, 4.679295, 4.389701], [2.03316, 6.434528, 15.319735], [4.085063, 8.185898, 14.014544], [-0.011628, 5.433083, 13.411871], [2.041421, 7.210577, 12.38058], [2.044548, 4.52823, 11.462829], [-0.053735, 6.335418, 10.545003], [2.045256, 8.164564, 9.678469], [2.048437, 5.523512, 8.830911], [4.110189, 7.248436, 7.674088], [0.26573, 4.500261, 7.065037], [2.049994, 6.465207, 5.690676], [6.155478, 3.964622, 5.823218]]}, "relaxed_by_dft_angstrom": {"symbols": ["Ag", "Ag", "Ag", "Ag", "Ag", "Ag", "Ag", "Ag", "Ag", "Ag", "Ag", "Ag", "Ag", "Ag", "Ag", "Ag", "Ag", "Ag", "Ag", "Ag", "Ag", "Ag", "Ag", "Ag", "Ag", "Ag", "Ag", "Ag", "Ag", "Ag", "Ag", "Ag", "Ag", "Ag", "Ag", "Ag", "Ag", "Ag", "Ag", "Ag", "Ag", "Ag", "Ag", "Ag", "Ag", "Ag", "Ag", "Ag", "Ag", "Ag", "Ag", "Ag", "Ag", "Ag", "Ag", "Ag", "Ag", "Ag", "Ag", "Ag", "Ag", "Ag", "Ag", "Ag", "Ag", "Ag", "Ag", "Ag", "Ag", "Ag", "Ag", "Ag", "Ag", "Ag", "Ag", "Ag", "Ag", "Ag", "Ag", "Ag", "Ag", "Ag", "Ag", "Ag", "Ag", "Ag", "Ag", "Ag", "Re"], "cell": [[8.2096, 0.0, 0.0], [0.0, 9.178612, 0.0], [-2.086607, -0.99435, 21.018016]], "positions": [[4.077835, 8.260159, 16.60916], [6.129356, 0.91206, 17.20972], [4.0831, 2.705971, 18.258448], [4.076507, -0.00238, 19.185465], [6.129093, 1.822258, 20.051856], [6.12868, -0.930344, 20.986485], [2.058436, 1.915706, 0.894545], [4.07986, 3.743285, 1.754364], [4.086477, 1.00681, 2.714266], [2.055179, 2.780814, 3.730419], [2.054824, 0.086963, 4.430937], [4.083164, 1.856423, 15.335813], [6.14709, 3.615509, 14.007949], [2.041066, 0.831426, 13.462776], [4.090987, 2.616217, 12.423319], [4.104879, -0.082103, 11.447475], [2.043241, 1.734381, 10.615098], [4.059114, 3.560226, 9.694455], [4.082663, 0.808838, 8.752661], [6.149919, 2.573933, 8.020889], [2.046859, -0.131059, 7.03863], [4.158552, 1.863863, 5.740909], [6.130275, 3.682357, 16.620139], [-0.027355, 5.500247, 17.237722], [6.131873, 7.287872, 18.242097], [6.119548, 4.597951, 19.223862], [-0.029077, 6.412602, 20.077214], [-0.030863, 3.676748, 20.977799], [4.140875, 6.517471, 0.936755], [6.16321, 8.324793, 1.803691], [6.16117, 5.605686, 2.848276], [4.09392, 7.450986, 3.765635], [3.965719, 4.683644, 4.3798], [6.142255, 6.425437, 15.319739], [-0.001055, 8.175116, 14.027509], [4.094233, 5.421965, 13.429967], [6.150171, 7.210173, 12.406073], [6.149123, 4.519769, 11.381519], [4.144718, 6.338909, 10.552195], [6.149914, 8.118194, 9.63723], [6.151576, 5.394188, 8.502689], [-0.015729, 7.2578, 7.676549], [3.802946, 4.506987, 7.060458], [6.157571, 6.700511, 5.656706], [-0.026199, 8.268527, 16.625056], [2.029963, 0.913213, 17.21732], [-0.031912, 2.699687, 18.24573], [-0.026995, 0.004215, 19.212351], [2.024576, 1.824411, 20.052173], [2.023583, -0.931978, 20.987586], [6.161963, 1.886647, 0.841547], [0.033813, 3.741414, 1.75554], [0.026122, 1.006594, 2.712278], [6.160984, 2.777506, 3.486238], [6.159386, 0.130201, 4.403008], [-0.014345, 1.856123, 15.337698], [2.042974, 3.603121, 14.048338], [6.146378, 0.825411, 13.505094], [-0.00472, 2.618003, 12.424462], [-0.015807, -0.082858, 11.452479], [6.150047, 1.704028, 10.673007], [0.031776, 3.559995, 9.694746], [0.008893, 0.808761, 8.75247], [2.047106, 2.530531, 7.785098], [6.1523, -0.02282, 7.043637], [-0.055268, 1.866503, 5.738573], [2.026868, 3.683836, 16.650116], [4.081846, 5.500715, 17.232565], [2.024728, 7.286074, 18.242986], [2.034974, 4.600647, 19.238863], [4.07788, 6.422457, 20.068254], [4.077799, 3.671822, 21.033214], [-0.027327, 6.515733, 0.932225], [2.055492, 8.340731, 1.782753], [2.05405, 5.659162, 2.669646], [0.01666, 7.450036, 3.766353], [0.141281, 4.681238, 4.381126], [2.033593, 6.417717, 15.320713], [4.085545, 8.175036, 14.015538], [-0.010791, 5.422093, 13.426768], [2.040736, 7.208462, 12.383747], [2.044602, 4.529863, 11.471072], [-0.054652, 6.337934, 10.551035], [2.04545, 8.176373, 9.688566], [2.048176, 5.537904, 8.845911], [4.109838, 7.257478, 7.67308], [0.294245, 4.509437, 7.062405], [2.051535, 6.48991, 5.687796], [6.15541, 4.003268, 5.82236]]}}, {"cell": "clean Σ9(221) tilt boundary", "dft_version": "0.2.0", "k_mesh": [4, 4, 2], "energy_eV": -729973.9654584253, "stress_GPa": [[0.9094, 0.0, -0.0], [0.0, -0.1898, 0.0012], [-0.0, 0.0012, -0.1653]], "total_site_moment_bohr_magnetons": 0.0, "start_made_by": "relaxation in the learned potential PET-OMat", "start_angstrom": {"symbols": ["Ag", "Ag", "Ag", "Ag", "Ag", "Ag", "Ag", "Ag", "Ag", "Ag", "Ag", "Ag", "Ag", "Ag", "Ag", "Ag", "Ag", "Ag", "Ag", "Ag", "Ag", "Ag", "Ag", "Ag", "Ag", "Ag", "Ag", "Ag", "Ag", "Ag", "Ag", "Ag", "Ag", "Ag", "Ag", "Ag", "Ag", "Ag", "Ag", "Ag", "Ag", "Ag", "Ag", "Ag", "Ag", "Ag", "Ag", "Ag", "Ag", "Ag", "Ag", "Ag", "Ag", "Ag", "Ag", "Ag", "Ag", "Ag", "Ag", "Ag", "Ag", "Ag", "Ag", "Ag", "Ag", "Ag", "Ag", "Ag", "Ag", "Ag", "Ag", "Ag", "Ag", "Ag", "Ag", "Ag", "Ag", "Ag", "Ag", "Ag", "Ag", "Ag", "Ag", "Ag", "Ag", "Ag", "Ag", "Ag", "Ag", "Ag", "Ag", "Ag", "Ag", "Ag", "Ag", "Ag"], "cell": [[8.707596, 0.0, -0.0], [-0.0, 8.707596, -0.0], [0.0, -0.87076, 22.539511]], "positions": [[0.721107, 5.164327, 16.982692], [2.172373, 0.85327, 18.207372], [0.721107, 3.188183, 18.85959], [2.172373, 5.669962, 19.395938], [0.721107, -0.659623, 20.12996], [2.172373, 1.745143, 20.911504], [0.721107, 4.210205, 21.51801], [2.172373, 6.636723, 22.15543], [0.721107, 1.18628, 0.41057], [2.172373, 3.612797, 1.04799], [0.721107, 6.07786, 1.654497], [2.172373, 8.482626, 2.43604], [0.721107, 2.153041, 3.170062], [2.172373, 4.634819, 3.706411], [0.721107, 6.969732, 4.358628], [2.172373, 2.658675, 5.583309], [2.172373, 7.520952, 16.382705], [0.721107, 1.277627, 15.784224], [2.172373, 3.648886, 15.05628], [0.721107, 6.07953, 14.312937], [2.172373, -0.187838, 13.683051], [0.721107, 2.218915, 13.018023], [2.172373, 4.634779, 12.289835], [0.721107, 7.057175, 11.613167], [2.172373, 0.765828, 10.952833], [0.721107, 3.188224, 10.276165], [2.172373, 5.604088, 9.547977], [0.721107, 8.010841, 8.882949], [2.172373, 1.743473, 8.253064], [0.721107, 4.174116, 7.50972], [2.172373, 6.545376, 6.781776], [0.721107, 0.302051, 6.183296], [3.623639, 5.164327, 16.982692], [5.074905, 0.85327, 18.207372], [3.623639, 3.188183, 18.85959], [5.074905, 5.669962, 19.395938], [3.623639, -0.659623, 20.12996], [5.074905, 1.745143, 20.911504], [3.623639, 4.210205, 21.51801], [5.074905, 6.636723, 22.15543], [3.623639, 1.18628, 0.41057], [5.074905, 3.612797, 1.04799], [3.623639, 6.07786, 1.654497], [5.074905, 8.482626, 2.43604], [3.623639, 2.153041, 3.170062], [5.074905, 4.634819, 3.706411], [3.623639, 6.969732, 4.358628], [5.074905, 2.658675, 5.583309], [5.074905, 7.520952, 16.382705], [3.623639, 1.277627, 15.784224], [5.074905, 3.648886, 15.05628], [3.623639, 6.07953, 14.312937], [5.074905, -0.187838, 13.683051], [3.623639, 2.218915, 13.018023], [5.074905, 4.634779, 12.289835], [3.623639, 7.057175, 11.613167], [5.074905, 0.765828, 10.952833], [3.623639, 3.188224, 10.276165], [5.074905, 5.604088, 9.547977], [3.623639, 8.010841, 8.882949], [5.074905, 1.743473, 8.253064], [3.623639, 4.174116, 7.50972], [5.074905, 6.545376, 6.781776], [3.623639, 0.302051, 6.183296], [6.526171, 5.164327, 16.982692], [7.977437, 0.85327, 18.207372], [6.526171, 3.188183, 18.85959], [7.977437, 5.669962, 19.395938], [6.526171, -0.659623, 20.12996], [7.977437, 1.745143, 20.911504], [6.526171, 4.210205, 21.51801], [7.977437, 6.636723, 22.15543], [6.526171, 1.18628, 0.41057], [7.977437, 3.612797, 1.04799], [6.526171, 6.07786, 1.654497], [7.977437, 8.482626, 2.43604], [6.526171, 2.153041, 3.170062], [7.977437, 4.634819, 3.706411], [6.526171, 6.969732, 4.358628], [7.977437, 2.658675, 5.583309], [7.977437, 7.520952, 16.382705], [6.526171, 1.277627, 15.784224], [7.977437, 3.648886, 15.05628], [6.526171, 6.07953, 14.312937], [7.977437, -0.187838, 13.683051], [6.526171, 2.218915, 13.018023], [7.977437, 4.634779, 12.289835], [6.526171, 7.057175, 11.613167], [7.977437, 0.765828, 10.952833], [6.526171, 3.188224, 10.276165], [7.977437, 5.604088, 9.547977], [6.526171, 8.010841, 8.882949], [7.977437, 1.743473, 8.253064], [6.526171, 4.174116, 7.50972], [7.977437, 6.545376, 6.781776], [6.526171, 0.302051, 6.183296]]}, "relaxed_by_dft_angstrom": {"symbols": ["Ag", "Ag", "Ag", "Ag", "Ag", "Ag", "Ag", "Ag", "Ag", "Ag", "Ag", "Ag", "Ag", "Ag", "Ag", "Ag", "Ag", "Ag", "Ag", "Ag", "Ag", "Ag", "Ag", "Ag", "Ag", "Ag", "Ag", "Ag", "Ag", "Ag", "Ag", "Ag", "Ag", "Ag", "Ag", "Ag", "Ag", "Ag", "Ag", "Ag", "Ag", "Ag", "Ag", "Ag", "Ag", "Ag", "Ag", "Ag", "Ag", "Ag", "Ag", "Ag", "Ag", "Ag", "Ag", "Ag", "Ag", "Ag", "Ag", "Ag", "Ag", "Ag", "Ag", "Ag", "Ag", "Ag", "Ag", "Ag", "Ag", "Ag", "Ag", "Ag", "Ag", "Ag", "Ag", "Ag", "Ag", "Ag", "Ag", "Ag", "Ag", "Ag", "Ag", "Ag", "Ag", "Ag", "Ag", "Ag", "Ag", "Ag", "Ag", "Ag", "Ag", "Ag", "Ag", "Ag"], "cell": [[8.707596, 0.0, 0.0], [0.0, 8.707596, 0.0], [0.0, -0.87076, 22.539511]], "positions": [[0.721107, 5.164327, 16.982692], [2.172373, 0.85327, 18.207372], [0.721107, 3.188183, 18.85959], [2.172373, 5.669962, 19.395938], [0.721107, -0.659623, 20.12996], [2.172373, 1.745143, 20.911504], [0.721107, 4.210205, 21.51801], [2.172373, 6.636723, 22.15543], [0.721107, 1.18628, 0.41057], [2.172373, 3.612797, 1.04799], [0.721107, 6.07786, 1.654497], [2.172373, 8.482626, 2.43604], [0.721107, 2.153041, 3.170062], [2.172373, 4.634819, 3.706411], [0.721107, 6.969732, 4.358628], [2.172373, 2.658675, 5.583309], [2.172373, 7.520952, 16.382705], [0.721107, 1.277627, 15.784224], [2.172373, 3.648886, 15.05628], [0.721107, 6.07953, 14.312937], [2.172373, -0.187838, 13.683051], [0.721107, 2.218915, 13.018023], [2.172373, 4.634779, 12.289835], [0.721107, 7.057175, 11.613167], [2.172373, 0.765828, 10.952833], [0.721107, 3.188224, 10.276165], [2.172373, 5.604088, 9.547977], [0.721107, 8.010841, 8.882949], [2.172373, 1.743473, 8.253064], [0.721107, 4.174116, 7.50972], [2.172373, 6.545376, 6.781776], [0.721107, 0.302051, 6.183296], [3.623639, 5.164327, 16.982692], [5.074905, 0.85327, 18.207372], [3.623639, 3.188183, 18.85959], [5.074905, 5.669962, 19.395938], [3.623639, -0.659623, 20.12996], [5.074905, 1.745143, 20.911504], [3.623639, 4.210205, 21.51801], [5.074905, 6.636723, 22.15543], [3.623639, 1.18628, 0.41057], [5.074905, 3.612797, 1.04799], [3.623639, 6.07786, 1.654497], [5.074905, 8.482626, 2.43604], [3.623639, 2.153041, 3.170062], [5.074905, 4.634819, 3.706411], [3.623639, 6.969732, 4.358628], [5.074905, 2.658675, 5.583309], [5.074905, 7.520952, 16.382705], [3.623639, 1.277627, 15.784224], [5.074905, 3.648886, 15.05628], [3.623639, 6.07953, 14.312937], [5.074905, -0.187838, 13.683051], [3.623639, 2.218915, 13.018023], [5.074905, 4.634779, 12.289835], [3.623639, 7.057175, 11.613167], [5.074905, 0.765828, 10.952833], [3.623639, 3.188224, 10.276165], [5.074905, 5.604088, 9.547977], [3.623639, 8.010841, 8.882949], [5.074905, 1.743473, 8.253064], [3.623639, 4.174116, 7.50972], [5.074905, 6.545376, 6.781776], [3.623639, 0.302051, 6.183296], [6.526171, 5.164327, 16.982692], [7.977437, 0.85327, 18.207372], [6.526171, 3.188183, 18.85959], [7.977437, 5.669962, 19.395938], [6.526171, -0.659623, 20.12996], [7.977437, 1.745143, 20.911504], [6.526171, 4.210205, 21.51801], [7.977437, 6.636723, 22.15543], [6.526171, 1.18628, 0.41057], [7.977437, 3.612797, 1.04799], [6.526171, 6.07786, 1.654497], [7.977437, 8.482626, 2.43604], [6.526171, 2.153041, 3.170062], [7.977437, 4.634819, 3.706411], [6.526171, 6.969732, 4.358628], [7.977437, 2.658675, 5.583309], [7.977437, 7.520952, 16.382705], [6.526171, 1.277627, 15.784224], [7.977437, 3.648886, 15.05628], [6.526171, 6.07953, 14.312937], [7.977437, -0.187838, 13.683051], [6.526171, 2.218915, 13.018023], [7.977437, 4.634779, 12.289835], [6.526171, 7.057175, 11.613167], [7.977437, 0.765828, 10.952833], [6.526171, 3.188224, 10.276165], [7.977437, 5.604088, 9.547977], [6.526171, 8.010841, 8.882949], [7.977437, 1.743473, 8.253064], [6.526171, 4.174116, 7.50972], [7.977437, 6.545376, 6.781776], [6.526171, 0.302051, 6.183296]]}}, {"cell": "Σ9(221) tilt boundary with one Re", "site": "in place of one Ag, 0.0 Å from site 8, with like sites only 2.90 Å apart, 12 neighbours at 2.82–2.90 Å and the next at 4.04, +2.0 µB", "energy_from_the_grain_eV": 0.022, "dft_version": "0.2.0", "k_mesh": [4, 4, 2], "energy_eV": -733247.3357703242, "stress_GPa": [[0.9386, -0.0, -0.0], [-0.0, -0.0689, -0.0142], [-0.0, -0.0142, 0.0306]], "total_site_moment_bohr_magnetons": 2.18, "start_made_by": "relaxation in the learned potential PET-OMat", "start_angstrom": {"symbols": ["Ag", "Ag", "Ag", "Ag", "Ag", "Re", "Ag", "Ag", "Ag", "Ag", "Ag", "Ag", "Ag", "Ag", "Ag", "Ag", "Ag", "Ag", "Ag", "Ag", "Ag", "Ag", "Ag", "Ag", "Ag", "Ag", "Ag", "Ag", "Ag", "Ag", "Ag", "Ag", "Ag", "Ag", "Ag", "Ag", "Ag", "Ag", "Ag", "Ag", "Ag", "Ag", "Ag", "Ag", "Ag", "Ag", "Ag", "Ag", "Ag", "Ag", "Ag", "Ag", "Ag", "Ag", "Ag", "Ag", "Ag", "Ag", "Ag", "Ag", "Ag", "Ag", "Ag", "Ag", "Ag", "Ag", "Ag", "Ag", "Ag", "Ag", "Ag", "Ag", "Ag", "Ag", "Ag", "Ag", "Ag", "Ag", "Ag", "Ag", "Ag", "Ag", "Ag", "Ag", "Ag", "Ag", "Ag", "Ag", "Ag", "Ag", "Ag", "Ag", "Ag", "Ag", "Ag", "Ag"], "cell": [[8.707596, 0.0, 0.0], [0.0, 8.707596, 0.0], [0.0, -0.87076, 22.539511]], "positions": [[0.717302, 5.158146, 16.9948], [2.173317, 0.877728, 18.234345], [0.745783, 3.199269, 18.903564], [2.173317, 5.72421, 19.391223], [0.736561, -0.610462, 20.158692], [2.173317, 1.752726, 20.924632], [0.739958, 4.192278, 21.525283], [2.173317, 6.631498, 22.162963], [0.736965, 1.21277, 0.389859], [2.173317, 3.608967, 1.040763], [0.71909, 6.082207, 1.657082], [2.173317, 8.491132, 2.424737], [0.719599, 2.151492, 3.173859], [2.173317, 4.636671, 3.700329], [0.721882, 6.983042, 4.349612], [2.173317, 2.66187, 5.583119], [2.173317, 7.524539, 16.409353], [0.727873, 1.267987, 15.78792], [2.173317, 3.647926, 15.062693], [0.721926, 6.075339, 14.324675], [2.173317, -0.194956, 13.693979], [0.721487, 2.215858, 13.023779], [2.173317, 4.63328, 12.297345], [0.721713, 7.05442, 11.620237], [2.173317, 0.7629, 10.96019], [0.722082, 3.187259, 10.281728], [2.173317, 5.604279, 9.551951], [0.722371, 8.009111, 8.886241], [2.173317, 1.743185, 8.25586], [0.722543, 4.173232, 7.513868], [2.173317, 6.544253, 6.776513], [0.7224, 0.303585, 6.187408], [3.629333, 5.158146, 16.9948], [5.080232, 0.873202, 18.204193], [3.600852, 3.199269, 18.903564], [5.069576, 5.692365, 19.406317], [3.610073, -0.610462, 20.158692], [5.051012, 1.763746, 20.914156], [3.606676, 4.192278, 21.525283], [5.069371, 6.637126, 22.150378], [3.609669, 1.21277, 0.389859], [5.08616, 3.619342, 1.060971], [3.627544, 6.082207, 1.657082], [5.07242, 8.49208, 2.414129], [3.627035, 2.151492, 3.173859], [5.075079, 4.640726, 3.713936], [3.624752, 6.983042, 4.349612], [5.077694, 2.660112, 5.586439], [5.076503, 7.520462, 16.395732], [3.618761, 1.267987, 15.78792], [5.074351, 3.642833, 15.069146], [3.624708, 6.075339, 14.324675], [5.076907, -0.193866, 13.687711], [3.625147, 2.215858, 13.023779], [5.076241, 4.631754, 12.297883], [3.624921, 7.05442, 11.620237], [5.076423, 0.763589, 10.957224], [3.624552, 3.187259, 10.281728], [5.074921, 5.603101, 9.551503], [3.624263, 8.009111, 8.886241], [5.075653, 1.743534, 8.257961], [3.624091, 4.173232, 7.513868], [5.073476, 6.544662, 6.777189], [3.624234, 0.303585, 6.187408], [6.527115, 5.162332, 16.99651], [7.973998, 0.873202, 18.204193], [6.527115, 3.198505, 18.87266], [7.984655, 5.692365, 19.406317], [6.527115, -0.638545, 20.130256], [8.003218, 1.763746, 20.914156], [6.527115, 4.215622, 21.52461], [7.984859, 6.637126, 22.150378], [6.527115, 1.197492, 0.39607], [7.96807, 3.619342, 1.060971], [6.527115, 6.084536, 1.654316], [7.98181, 8.49208, 2.414129], [6.527115, 2.152284, 3.170488], [7.979151, 4.640726, 3.713936], [6.527115, 6.983, 4.354632], [7.976536, 2.660112, 5.586439], [7.977727, 7.520462, 16.395732], [6.527115, 1.271468, 15.788452], [7.979879, 3.642833, 15.069146], [6.527115, 6.075685, 14.323351], [7.977323, -0.193866, 13.687711], [6.527115, 2.216246, 13.025838], [7.977989, 4.631754, 12.297883], [6.527115, 7.052698, 11.616393], [7.977807, 0.763589, 10.957224], [6.527115, 3.187812, 10.280553], [7.979309, 5.603101, 9.551503], [6.527115, 8.007849, 8.884657], [7.978577, 1.743534, 8.257961], [6.527115, 4.17702, 7.511315], [7.980754, 6.544662, 6.777189], [6.527115, 0.30336, 6.189748]]}, "relaxed_by_dft_angstrom": {"symbols": ["Ag", "Ag", "Ag", "Ag", "Ag", "Re", "Ag", "Ag", "Ag", "Ag", "Ag", "Ag", "Ag", "Ag", "Ag", "Ag", "Ag", "Ag", "Ag", "Ag", "Ag", "Ag", "Ag", "Ag", "Ag", "Ag", "Ag", "Ag", "Ag", "Ag", "Ag", "Ag", "Ag", "Ag", "Ag", "Ag", "Ag", "Ag", "Ag", "Ag", "Ag", "Ag", "Ag", "Ag", "Ag", "Ag", "Ag", "Ag", "Ag", "Ag", "Ag", "Ag", "Ag", "Ag", "Ag", "Ag", "Ag", "Ag", "Ag", "Ag", "Ag", "Ag", "Ag", "Ag", "Ag", "Ag", "Ag", "Ag", "Ag", "Ag", "Ag", "Ag", "Ag", "Ag", "Ag", "Ag", "Ag", "Ag", "Ag", "Ag", "Ag", "Ag", "Ag", "Ag", "Ag", "Ag", "Ag", "Ag", "Ag", "Ag", "Ag", "Ag", "Ag", "Ag", "Ag", "Ag"], "cell": [[8.707596, 0.0, 0.0], [0.0, 8.707596, 0.0], [0.0, -0.87076, 22.539511]], "positions": [[0.716517, 5.157756, 16.988817], [2.173317, 0.870806, 18.225035], [0.735296, 3.203255, 18.884116], [2.173317, 5.727826, 19.384966], [0.731325, -0.62573, 20.148122], [2.173317, 1.759865, 20.905078], [0.734511, 4.20296, 21.522288], [2.173317, 6.631185, 22.167069], [0.733568, 1.21059, 0.391855], [2.173317, 3.613224, 1.046661], [0.720176, 6.078877, 1.661635], [2.173317, 8.497943, 2.433499], [0.719083, 2.148108, 3.175033], [2.173317, 4.634308, 3.714429], [0.723137, 6.977836, 4.348417], [2.173317, 2.658768, 5.585297], [2.173317, 7.52139, 16.416247], [0.725004, 1.273283, 15.792426], [2.173317, 3.644075, 15.068841], [0.721547, 6.080078, 14.326539], [2.173317, -0.190769, 13.697072], [0.72185, 2.219193, 13.020223], [2.173317, 4.635304, 12.301006], [0.720588, 7.055377, 11.620903], [2.173317, 0.762573, 10.958738], [0.723254, 3.188688, 10.275929], [2.173317, 5.6031, 9.552323], [0.721883, 8.006645, 8.879505], [2.173317, 1.737531, 8.252134], [0.723555, 4.177951, 7.503776], [2.173317, 6.541119, 6.771954], [0.722143, 0.300868, 6.172298], [3.630117, 5.157756, 16.988817], [5.081244, 0.871354, 18.209001], [3.611338, 3.203255, 18.884116], [5.070905, 5.700365, 19.400532], [3.615309, -0.62573, 20.148122], [5.060922, 1.764378, 20.916526], [3.612123, 4.20296, 21.522288], [5.070166, 6.642425, 22.159224], [3.613066, 1.21059, 0.391855], [5.083768, 3.62262, 1.070196], [3.626458, 6.078877, 1.661635], [5.070037, 8.495878, 2.425717], [3.627551, 2.148108, 3.175033], [5.077202, 4.640166, 3.727521], [3.623497, 6.977836, 4.348417], [5.077441, 2.658022, 5.587392], [5.077367, 7.519821, 16.411587], [3.62163, 1.273283, 15.792426], [5.076176, 3.637175, 15.07504], [3.625087, 6.080078, 14.326539], [5.07571, -0.191009, 13.694181], [3.624784, 2.219193, 13.020223], [5.077278, 4.630687, 12.302902], [3.626046, 7.055377, 11.620903], [5.075715, 0.763363, 10.954449], [3.62338, 3.188688, 10.275929], [5.074792, 5.600812, 9.553815], [3.624752, 8.006645, 8.879505], [5.073787, 1.740014, 8.253692], [3.623079, 4.177951, 7.503776], [5.073904, 6.538296, 6.771859], [3.624491, 0.300868, 6.172298], [6.527115, 5.159135, 16.995767], [7.972987, 0.871354, 18.209001], [6.527115, 3.201522, 18.868674], [7.983325, 5.700365, 19.400532], [6.527115, -0.645717, 20.128966], [7.993308, 1.764378, 20.916526], [6.527115, 4.222869, 21.524276], [7.984064, 6.642425, 22.159224], [6.527115, 1.201471, 0.401239], [7.970462, 3.62262, 1.070196], [6.527115, 6.087007, 1.661952], [7.984193, 8.495878, 2.425717], [6.527115, 2.142155, 3.17838], [7.977028, 4.640166, 3.727521], [6.527115, 6.984485, 4.353459], [7.976789, 2.658022, 5.587392], [7.976863, 7.519821, 16.411587], [6.527115, 1.271563, 15.789012], [7.978054, 3.637175, 15.07504], [6.527115, 6.078455, 14.327407], [7.97852, -0.191009, 13.694181], [6.527115, 2.217014, 13.020575], [7.976952, 4.630687, 12.302902], [6.527115, 7.055074, 11.619277], [7.978515, 0.763363, 10.954449], [6.527115, 3.187936, 10.272225], [7.979439, 5.600812, 9.553815], [6.527115, 8.00394, 8.879308], [7.980443, 1.740014, 8.253692], [6.527115, 4.180724, 7.503911], [7.980326, 6.538296, 6.771859], [6.527115, 0.302087, 6.180991]]}}, {"cell": "Σ9(221) tilt boundary with one Re", "site": "in place of one Ag, 0.0 Å from site 10, with like sites only 2.90 Å apart, 12 neighbours at 2.84–2.91 Å and the next at 4.08, +2.1 µB", "energy_from_the_grain_eV": 0.065, "dft_version": "0.2.0", "k_mesh": [4, 4, 2], "energy_eV": -733247.2920050441, "stress_GPa": [[0.9175, -0.0, -0.0], [-0.0, -0.0768, 0.0243], [-0.0, 0.0243, 0.0723]], "total_site_moment_bohr_magnetons": 2.26, "start_made_by": "relaxation in the learned potential PET-OMat", "start_angstrom": {"symbols": ["Ag", "Ag", "Ag", "Ag", "Ag", "Ag", "Ag", "Ag", "Ag", "Ag", "Ag", "Ag", "Ag", "Ag", "Ag", "Ag", "Ag", "Ag", "Ag", "Ag", "Ag", "Ag", "Ag", "Ag", "Ag", "Ag", "Ag", "Ag", "Ag", "Ag", "Ag", "Ag", "Ag", "Ag", "Ag", "Ag", "Ag", "Ag", "Ag", "Ag", "Ag", "Ag", "Ag", "Ag", "Ag", "Ag", "Ag", "Ag", "Ag", "Ag", "Ag", "Ag", "Ag", "Ag", "Ag", "Ag", "Ag", "Ag", "Ag", "Ag", "Ag", "Ag", "Ag", "Ag", "Ag", "Ag", "Ag", "Ag", "Ag", "Ag", "Ag", "Ag", "Ag", "Re", "Ag", "Ag", "Ag", "Ag", "Ag", "Ag", "Ag", "Ag", "Ag", "Ag", "Ag", "Ag", "Ag", "Ag", "Ag", "Ag", "Ag", "Ag", "Ag", "Ag", "Ag", "Ag"], "cell": [[8.707596, 0.0, 0.0], [0.0, 8.707596, 0.0], [0.0, -0.87076, 22.539511]], "positions": [[0.722734, 5.168343, 16.99891], [2.173234, 0.860626, 18.213445], [0.722996, 3.196617, 18.876438], [2.167679, 5.671697, 19.422782], [0.722711, -0.644674, 20.141463], [2.183175, 1.75409, 20.911879], [0.702471, 4.205095, 21.549371], [2.165804, 6.65266, 22.175272], [0.7095, 1.229291, 0.420216], [2.154269, 3.631094, 1.053664], [0.707331, 6.058167, 1.662692], [2.162947, 8.490993, 2.425624], [0.708167, 2.200898, 3.135244], [2.189058, 4.649505, 3.731774], [0.721509, 6.982609, 4.354732], [2.172959, 2.641575, 5.575699], [2.172863, 7.526458, 16.38586], [0.721405, 1.277324, 15.788728], [2.173969, 3.6518, 15.067794], [0.722204, 6.077724, 14.322188], [2.17394, -0.189948, 13.683358], [0.722677, 2.219338, 13.023536], [2.173127, 4.633035, 12.292602], [0.721408, 7.052597, 11.616518], [2.172858, 0.762438, 10.95552], [0.721272, 3.185404, 10.276335], [2.172086, 5.597709, 9.542949], [0.72085, 8.003142, 8.885053], [2.17215, 1.73918, 8.256653], [0.721735, 4.166373, 7.498329], [2.173642, 6.535556, 6.773101], [0.72169, 0.296281, 6.189548], [3.624583, 5.17862, 16.995884], [5.075932, 0.860626, 18.213445], [3.624583, 3.19934, 18.868051], [5.081487, 5.671697, 19.422782], [3.624583, -0.655912, 20.143664], [5.065991, 1.75409, 20.911879], [3.624583, 4.22139, 21.528491], [5.083362, 6.65266, 22.175272], [3.624583, 1.205945, 0.415177], [5.094897, 3.631094, 1.053664], [3.624583, 6.085721, 1.664364], [5.086219, 8.490993, 2.425624], [3.624583, 2.157805, 3.168192], [5.060108, 4.649505, 3.731774], [3.624583, 6.995946, 4.35189], [5.076207, 2.641575, 5.575699], [5.076303, 7.526458, 16.38586], [3.624583, 1.277158, 15.786454], [5.075197, 3.6518, 15.067794], [3.624583, 6.07907, 14.316921], [5.075226, -0.189948, 13.683358], [3.624583, 2.220291, 13.022124], [5.076039, 4.633035, 12.292602], [3.624583, 7.052338, 11.60971], [5.076308, 0.762438, 10.95552], [3.624583, 3.18636, 10.276362], [5.07708, 5.597709, 9.542949], [3.624583, 8.004598, 8.880482], [5.077016, 1.73918, 8.256653], [3.624583, 4.164489, 7.504006], [5.075524, 6.535556, 6.773101], [3.624583, 0.299044, 6.192905], [6.526432, 5.168343, 16.99891], [7.978381, 0.866635, 18.223094], [6.52617, 3.196617, 18.876438], [7.978381, 5.683363, 19.411756], [6.526455, -0.644674, 20.141463], [7.978381, 1.771071, 20.94505], [6.546695, 4.205095, 21.549371], [7.978381, 6.665941, 22.167305], [6.539666, 1.229291, 0.420216], [7.978381, 3.623631, 1.069554], [6.541835, 6.058167, 1.662692], [7.978381, 8.489491, 2.439585], [6.540999, 2.200898, 3.135244], [7.978381, 4.637979, 3.699806], [6.527657, 6.982609, 4.354732], [7.978381, 2.64824, 5.573748], [7.978381, 7.524817, 16.393709], [6.527761, 1.277324, 15.788728], [7.978381, 3.651406, 15.065433], [6.526962, 6.077724, 14.322188], [7.978381, -0.189481, 13.687986], [6.526489, 2.219338, 13.023536], [7.978381, 4.633033, 12.294474], [6.527759, 7.052597, 11.616518], [7.978381, 0.764033, 10.95571], [6.527894, 3.185404, 10.276335], [7.978381, 5.596749, 9.545621], [6.528316, 8.003142, 8.885053], [7.978381, 1.739195, 8.25118], [6.527431, 4.166373, 7.498329], [7.978381, 6.533885, 6.77355], [6.527476, 0.296281, 6.189548]]}, "relaxed_by_dft_angstrom": {"symbols": ["Ag", "Ag", "Ag", "Ag", "Ag", "Ag", "Ag", "Ag", "Ag", "Ag", "Ag", "Ag", "Ag", "Ag", "Ag", "Ag", "Ag", "Ag", "Ag", "Ag", "Ag", "Ag", "Ag", "Ag", "Ag", "Ag", "Ag", "Ag", "Ag", "Ag", "Ag", "Ag", "Ag", "Ag", "Ag", "Ag", "Ag", "Ag", "Ag", "Ag", "Ag", "Ag", "Ag", "Ag", "Ag", "Ag", "Ag", "Ag", "Ag", "Ag", "Ag", "Ag", "Ag", "Ag", "Ag", "Ag", "Ag", "Ag", "Ag", "Ag", "Ag", "Ag", "Ag", "Ag", "Ag", "Ag", "Ag", "Ag", "Ag", "Ag", "Ag", "Ag", "Ag", "Re", "Ag", "Ag", "Ag", "Ag", "Ag", "Ag", "Ag", "Ag", "Ag", "Ag", "Ag", "Ag", "Ag", "Ag", "Ag", "Ag", "Ag", "Ag", "Ag", "Ag", "Ag", "Ag"], "cell": [[8.707596, 0.0, 0.0], [0.0, 8.707596, 0.0], [0.0, -0.87076, 22.539511]], "positions": [[0.721676, 5.168936, 16.996962], [2.175507, 0.864195, 18.214626], [0.723523, 3.198907, 18.868336], [2.169929, 5.683734, 19.414153], [0.721406, -0.649276, 20.13311], [2.181494, 1.755857, 20.907084], [0.707668, 4.212525, 21.54159], [2.168626, 6.651338, 22.174671], [0.71333, 1.221103, 0.415036], [2.158201, 3.62816, 1.0605], [0.713158, 6.063215, 1.667539], [2.167439, 8.49732, 2.434338], [0.710122, 2.181368, 3.147376], [2.188003, 4.648542, 3.744995], [0.722938, 6.980909, 4.352402], [2.171803, 2.641902, 5.577688], [2.173881, 7.52784, 16.402353], [0.720856, 1.279755, 15.791544], [2.174256, 3.647942, 15.07559], [0.724037, 6.080883, 14.326933], [2.175195, -0.187674, 13.689979], [0.723817, 2.220736, 13.022242], [2.174271, 4.63133, 12.29754], [0.721309, 7.052934, 11.62013], [2.173068, 0.761115, 10.953501], [0.721418, 3.187326, 10.273347], [2.172558, 5.596035, 9.54744], [0.719937, 8.000503, 8.881108], [2.170638, 1.735532, 8.252826], [0.72265, 4.171408, 7.4929], [2.173966, 6.531779, 6.76951], [0.720009, 0.295842, 6.178716], [3.624583, 5.180244, 16.991466], [5.073659, 0.864195, 18.214626], [3.624583, 3.204586, 18.852919], [5.079237, 5.683734, 19.414153], [3.624583, -0.661197, 20.131306], [5.067672, 1.755857, 20.907084], [3.624583, 4.217895, 21.522515], [5.08054, 6.651338, 22.174671], [3.624583, 1.203819, 0.406958], [5.090965, 3.62816, 1.0605], [3.624583, 6.08362, 1.665598], [5.081727, 8.49732, 2.434338], [3.624583, 2.155292, 3.171006], [5.061163, 4.648542, 3.744995], [3.624583, 6.995034, 4.349369], [5.077363, 2.641902, 5.577688], [5.075285, 7.52784, 16.402353], [3.624583, 1.284677, 15.790859], [5.07491, 3.647942, 15.07559], [3.624583, 6.083891, 14.317996], [5.073971, -0.187674, 13.689979], [3.624583, 2.222312, 13.018755], [5.074895, 4.63133, 12.29754], [3.624583, 7.053531, 11.610612], [5.076098, 0.761115, 10.953501], [3.624583, 3.18529, 10.268829], [5.076608, 5.596035, 9.54744], [3.624583, 8.001881, 8.873834], [5.078528, 1.735532, 8.252826], [3.624583, 4.168866, 7.494135], [5.0752, 6.531779, 6.76951], [3.624583, 0.298786, 6.18241], [6.52749, 5.168936, 16.996962], [7.978381, 0.866821, 18.221822], [6.525643, 3.198907, 18.868336], [7.978381, 5.686898, 19.408551], [6.52776, -0.649276, 20.13311], [7.978381, 1.771865, 20.934911], [6.541498, 4.212525, 21.54159], [7.978381, 6.662935, 22.172511], [6.535836, 1.221103, 0.415036], [7.978381, 3.626026, 1.06839], [6.536008, 6.063215, 1.667539], [7.978381, 8.488588, 2.442914], [6.539044, 2.181368, 3.147376], [7.978381, 4.638122, 3.716991], [6.526228, 6.980909, 4.352402], [7.978381, 2.650688, 5.576025], [7.978381, 7.526841, 16.401086], [6.52831, 1.279755, 15.791544], [7.978381, 3.645068, 15.076963], [6.525129, 6.080883, 14.326933], [7.978381, -0.187478, 13.68987], [6.525349, 2.220736, 13.022242], [7.978381, 4.63205, 12.304843], [6.527857, 7.052934, 11.62013], [7.978381, 0.76587, 10.954274], [6.527748, 3.187326, 10.273347], [7.978381, 5.594789, 9.550208], [6.529229, 8.000503, 8.881108], [7.978381, 1.737221, 8.249435], [6.526516, 4.171408, 7.4929], [7.978381, 6.529308, 6.767296], [6.529157, 0.295842, 6.178716]]}}, {"cell": "Σ9(221) tilt boundary with one Re", "site": "in place of one Ag, 0.0 Å from site 4, with like sites only 2.90 Å apart, 11 neighbours at 2.84–2.91 Å and the next at 3.64, +2.3 µB", "energy_from_the_grain_eV": 0.139, "dft_version": "0.2.0", "k_mesh": [4, 4, 2], "energy_eV": -733247.2178821244, "stress_GPa": [[0.936, -0.0, -0.0], [-0.0, -0.1148, -0.0374], [-0.0, -0.0374, 0.0943]], "total_site_moment_bohr_magnetons": 2.48, "start_made_by": "relaxation in the learned potential PET-OMat", "start_angstrom": {"symbols": ["Ag", "Ag", "Ag", "Ag", "Ag", "Ag", "Ag", "Ag", "Ag", "Ag", "Ag", "Ag", "Ag", "Ag", "Ag", "Ag", "Ag", "Re", "Ag", "Ag", "Ag", "Ag", "Ag", "Ag", "Ag", "Ag", "Ag", "Ag", "Ag", "Ag", "Ag", "Ag", "Ag", "Ag", "Ag", "Ag", "Ag", "Ag", "Ag", "Ag", "Ag", "Ag", "Ag", "Ag", "Ag", "Ag", "Ag", "Ag", "Ag", "Ag", "Ag", "Ag", "Ag", "Ag", "Ag", "Ag", "Ag", "Ag", "Ag", "Ag", "Ag", "Ag", "Ag", "Ag", "Ag", "Ag", "Ag", "Ag", "Ag", "Ag", "Ag", "Ag", "Ag", "Ag", "Ag", "Ag", "Ag", "Ag", "Ag", "Ag", "Ag", "Ag", "Ag", "Ag", "Ag", "Ag", "Ag", "Ag", "Ag", "Ag", "Ag", "Ag", "Ag", "Ag", "Ag", "Ag"], "cell": [[8.707596, 0.0, 0.0], [0.0, 8.707596, 0.0], [0.0, -0.87076, 22.539511]], "positions": [[0.722051, 5.213497, 17.002648], [2.146118, 0.90835, 18.156905], [0.722051, 3.21848, 18.839637], [2.177549, 5.685779, 19.410134], [0.722051, -0.632666, 20.105179], [2.173765, 1.760305, 20.900792], [0.722051, 4.220568, 21.513875], [2.172879, 6.65945, 22.145909], [0.722051, 1.204396, 0.402817], [2.172297, 3.626512, 1.048296], [0.722051, 6.092795, 1.651165], [2.172445, 8.495428, 2.429587], [0.722051, 2.163328, 3.170933], [2.172972, 4.64436, 3.710582], [0.722051, 6.983579, 4.359777], [2.172004, 2.663567, 5.589914], [2.165606, 7.538434, 16.380735], [0.722051, 1.219018, 15.722272], [2.147102, 3.595322, 15.141159], [0.722051, 6.053633, 14.324735], [2.161718, -0.197991, 13.690324], [0.722051, 2.206164, 13.04169], [2.173558, 4.618333, 12.318234], [0.722051, 7.035187, 11.618328], [2.175299, 0.755755, 10.959914], [0.722051, 3.17981, 10.297494], [2.175798, 5.594621, 9.561892], [0.722051, 8.002048, 8.89356], [2.173308, 1.741933, 8.264184], [0.722051, 4.173265, 7.522924], [2.174232, 6.544923, 6.787617], [0.722051, 0.304001, 6.196921], [3.621689, 5.179822, 16.992702], [5.075849, 0.881977, 18.193658], [3.626801, 3.205951, 18.868322], [5.075849, 5.68932, 19.3995], [3.62132, -0.627016, 20.108317], [5.075849, 1.759766, 20.906588], [3.624287, 4.224366, 21.523513], [5.075849, 6.656686, 22.147331], [3.625174, 1.204388, 0.407382], [5.075849, 3.626767, 1.050412], [3.622731, 6.093255, 1.65321], [5.075849, 8.495244, 2.430838], [3.623874, 2.163063, 3.17474], [5.075849, 4.645833, 3.708029], [3.623999, 6.983034, 4.359053], [5.075849, 2.66673, 5.589064], [5.075849, 7.522394, 16.392545], [3.603121, 1.258932, 15.774025], [5.075849, 3.631925, 15.083612], [3.619087, 6.056549, 14.328493], [5.075849, -0.203851, 13.688944], [3.626073, 2.214391, 13.033571], [5.075849, 4.623745, 12.308214], [3.62273, 7.045053, 11.628712], [5.075849, 0.756586, 10.966731], [3.624015, 3.181653, 10.293295], [5.075849, 5.597463, 9.559097], [3.626009, 8.005573, 8.893067], [5.075849, 1.742334, 8.263733], [3.624951, 4.171349, 7.522364], [5.075849, 6.544574, 6.784642], [3.624574, 0.306351, 6.193001], [6.530009, 5.179822, 16.992702], [8.00558, 0.90835, 18.156905], [6.524898, 3.205951, 18.868322], [7.974149, 5.685779, 19.410134], [6.530378, -0.627016, 20.108317], [7.977933, 1.760305, 20.900792], [6.527411, 4.224366, 21.523513], [7.978819, 6.65945, 22.145909], [6.526524, 1.204388, 0.407382], [7.979401, 3.626512, 1.048296], [6.528967, 6.093255, 1.65321], [7.979253, 8.495428, 2.429587], [6.527824, 2.163063, 3.17474], [7.978726, 4.64436, 3.710582], [6.527699, 6.983034, 4.359053], [7.979695, 2.663567, 5.589914], [7.986092, 7.538434, 16.380735], [6.548577, 1.258932, 15.774025], [8.004597, 3.595322, 15.141159], [6.532611, 6.056549, 14.328493], [7.98998, -0.197991, 13.690324], [6.525625, 2.214391, 13.033571], [7.97814, 4.618333, 12.318234], [6.528968, 7.045053, 11.628712], [7.976399, 0.755755, 10.959914], [6.527684, 3.181653, 10.293295], [7.975901, 5.594621, 9.561892], [6.525689, 8.005573, 8.893067], [7.97839, 1.741933, 8.264184], [6.526747, 4.171349, 7.522364], [7.977466, 6.544923, 6.787617], [6.527124, 0.306351, 6.193001]]}, "relaxed_by_dft_angstrom": {"symbols": ["Ag", "Ag", "Ag", "Ag", "Ag", "Ag", "Ag", "Ag", "Ag", "Ag", "Ag", "Ag", "Ag", "Ag", "Ag", "Ag", "Ag", "Re", "Ag", "Ag", "Ag", "Ag", "Ag", "Ag", "Ag", "Ag", "Ag", "Ag", "Ag", "Ag", "Ag", "Ag", "Ag", "Ag", "Ag", "Ag", "Ag", "Ag", "Ag", "Ag", "Ag", "Ag", "Ag", "Ag", "Ag", "Ag", "Ag", "Ag", "Ag", "Ag", "Ag", "Ag", "Ag", "Ag", "Ag", "Ag", "Ag", "Ag", "Ag", "Ag", "Ag", "Ag", "Ag", "Ag", "Ag", "Ag", "Ag", "Ag", "Ag", "Ag", "Ag", "Ag", "Ag", "Ag", "Ag", "Ag", "Ag", "Ag", "Ag", "Ag", "Ag", "Ag", "Ag", "Ag", "Ag", "Ag", "Ag", "Ag", "Ag", "Ag", "Ag", "Ag", "Ag", "Ag", "Ag", "Ag"], "cell": [[8.707596, 0.0, 0.0], [0.0, 8.707596, 0.0], [0.0, -0.87076, 22.539511]], "positions": [[0.722051, 5.190935, 16.988728], [2.159315, 0.887646, 18.195418], [0.722051, 3.21134, 18.840227], [2.175552, 5.699464, 19.397855], [0.722051, -0.641871, 20.127082], [2.175247, 1.763866, 20.908572], [0.722051, 4.228769, 21.506865], [2.175224, 6.656144, 22.160204], [0.722051, 1.203937, 0.406215], [2.170313, 3.629621, 1.054982], [0.722051, 6.090692, 1.657882], [2.173336, 8.500006, 2.442406], [0.722051, 2.155444, 3.173578], [2.172002, 4.641154, 3.724966], [0.722051, 6.979357, 4.356938], [2.170738, 2.656852, 5.588871], [2.169218, 7.535256, 16.392953], [0.722051, 1.248343, 15.772653], [2.15719, 3.611674, 15.102762], [0.722051, 6.06121, 14.320223], [2.164101, -0.185468, 13.695958], [0.722051, 2.206089, 13.024371], [2.173276, 4.621719, 12.309738], [0.722051, 7.046167, 11.618453], [2.176631, 0.755159, 10.953895], [0.722051, 3.181029, 10.283431], [2.174908, 5.593177, 9.557925], [0.722051, 7.999697, 8.882944], [2.172666, 1.738342, 8.257613], [0.722051, 4.177527, 7.509116], [2.174504, 6.536345, 6.778356], [0.722051, 0.298537, 6.184658], [3.620553, 5.170443, 16.986416], [5.075849, 0.880155, 18.207465], [3.626339, 3.209274, 18.862762], [5.075849, 5.700846, 19.391744], [3.623893, -0.636748, 20.119826], [5.075849, 1.764158, 20.911865], [3.624075, 4.228547, 21.520124], [5.075849, 6.653893, 22.160605], [3.624999, 1.203305, 0.408794], [5.075849, 3.626319, 1.059366], [3.623117, 6.08805, 1.662156], [5.075849, 8.499418, 2.441658], [3.622952, 2.157824, 3.175706], [5.075849, 4.642671, 3.726836], [3.62429, 6.979734, 4.355761], [5.075849, 2.656424, 5.586439], [5.075849, 7.521921, 16.40711], [3.612368, 1.273435, 15.787508], [5.075849, 3.635205, 15.079603], [3.619654, 6.070546, 14.326154], [5.075849, -0.196623, 13.697075], [3.629322, 2.216687, 13.020553], [5.075849, 4.628103, 12.308743], [3.622672, 7.047208, 11.626518], [5.075849, 0.750732, 10.961122], [3.626018, 3.181728, 10.282064], [5.075849, 5.594379, 9.555403], [3.625402, 7.999788, 8.883497], [5.075849, 1.735571, 8.256676], [3.625701, 4.173438, 7.506125], [5.075849, 6.536521, 6.777177], [3.624362, 0.301429, 6.180826], [6.531145, 5.170443, 16.986416], [7.992383, 0.887646, 18.195418], [6.525359, 3.209274, 18.862762], [7.976146, 5.699464, 19.397855], [6.527805, -0.636748, 20.119826], [7.976451, 1.763866, 20.908572], [6.527624, 4.228547, 21.520124], [7.976474, 6.656144, 22.160204], [6.526699, 1.203305, 0.408794], [7.981385, 3.629621, 1.054982], [6.528581, 6.08805, 1.662156], [7.978362, 8.500006, 2.442406], [6.528746, 2.157824, 3.175706], [7.979696, 4.641154, 3.724966], [6.527408, 6.979734, 4.355761], [7.98096, 2.656852, 5.588871], [7.98248, 7.535256, 16.392953], [6.53933, 1.273435, 15.787508], [7.994509, 3.611674, 15.102762], [6.532045, 6.070546, 14.326154], [7.987597, -0.185468, 13.695958], [6.522376, 2.216687, 13.020553], [7.978422, 4.621719, 12.309738], [6.529027, 7.047208, 11.626518], [7.975067, 0.755159, 10.953895], [6.52568, 3.181728, 10.282064], [7.97679, 5.593177, 9.557925], [6.526296, 7.999788, 8.883497], [7.979032, 1.738342, 8.257613], [6.525997, 4.173438, 7.506125], [7.977194, 6.536345, 6.778356], [6.527337, 0.301429, 6.180826]]}}, {"cell": "clean Σ5(100) twist boundary", "dft_version": "0.2.0", "k_mesh": [4, 4, 2], "energy_eV": -760389.0121489483, "stress_GPa": [[1.06, -0.0286, 0.0035], [-0.0286, 1.1029, 0.0017], [0.0035, 0.0017, 0.3469]], "total_site_moment_bohr_magnetons": 0.0, "start_made_by": "relaxation in the learned potential PET-OMat", "start_angstrom": {"symbols": ["Ag", "Ag", "Ag", "Ag", "Ag", "Ag", "Ag", "Ag", "Ag", "Ag", "Ag", "Ag", "Ag", "Ag", "Ag", "Ag", "Ag", "Ag", "Ag", "Ag", "Ag", "Ag", "Ag", "Ag", "Ag", "Ag", "Ag", "Ag", "Ag", "Ag", "Ag", "Ag", "Ag", "Ag", "Ag", "Ag", "Ag", "Ag", "Ag", "Ag", "Ag", "Ag", "Ag", "Ag", "Ag", "Ag", "Ag", "Ag", "Ag", "Ag", "Ag", "Ag", "Ag", "Ag", "Ag", "Ag", "Ag", "Ag", "Ag", "Ag", "Ag", "Ag", "Ag", "Ag", "Ag", "Ag", "Ag", "Ag", "Ag", "Ag", "Ag", "Ag", "Ag", "Ag", "Ag", "Ag", "Ag", "Ag", "Ag", "Ag", "Ag", "Ag", "Ag", "Ag", "Ag", "Ag", "Ag", "Ag", "Ag", "Ag", "Ag", "Ag", "Ag", "Ag", "Ag", "Ag", "Ag", "Ag", "Ag", "Ag"], "cell": [[8.707596, -2.902532, 0.0], [2.902532, 8.707596, 0.0], [2.322026, 1.161013, 21.199068]], "positions": [[11.021211, 4.079211, 16.88076], [5.206446, 4.1582, 17.155065], [5.296016, 6.994522, 17.153913], [2.237293, 1.16633, 17.154943], [11.03289, 1.100667, 17.155405], [12.455213, 5.500447, 19.139728], [6.668747, 5.534104, 19.210138], [9.589259, 2.657854, 19.149111], [3.795747, 2.606174, 19.139265], [3.732892, 5.552141, 19.139755], [-0.008127, 0.016319, 0.010571], [8.709951, 0.014754, 0.010355], [8.705249, 2.922838, 0.026208], [5.210651, 4.075877, 21.194002], [2.883923, 5.822948, 0.010787], [1.460686, 1.498269, 2.080482], [10.183007, 1.446574, 2.080454], [10.120153, 4.392542, 2.080945], [4.32664, 4.340861, 2.071099], [7.247153, 1.464612, 2.010072], [2.894688, 2.919504, 4.33945], [2.883009, 5.898048, 4.064805], [11.678606, 5.832385, 4.065267], [8.619883, 0.004194, 4.066297], [8.709453, 2.840515, 4.065145], [4.288993, 7.327638, 14.664679], [9.570921, -0.274099, 14.938984], [9.044216, 3.734495, 14.664339], [11.366513, 2.102775, 14.664801], [4.868726, 3.152712, 14.665831], [9.279566, 1.719918, 12.680479], [2.859581, 2.92118, 12.670633], [11.018485, 4.080808, 12.609606], [4.670999, 5.236505, 12.680016], [12.765568, 6.440314, 12.679989], [11.311748, 2.048092, 10.610105], [4.931215, 3.218429, 10.609889], [4.352328, 7.274881, 10.625742], [9.563571, -0.276166, 10.594468], [8.984685, 3.780286, 10.610321], [4.636334, 5.278797, 8.539731], [1.150331, 0.558401, 8.540221], [9.2449, 1.762211, 8.540194], [2.897414, 2.917907, 8.610604], [11.056318, 4.077535, 8.549577], [9.626907, -0.328923, 6.555531], [9.047174, 3.846004, 6.554378], [2.549387, 4.89594, 6.555409], [4.871683, 3.26422, 6.555871], [4.344979, 7.272814, 6.281226], [5.216147, 1.176679, 16.88076], [11.01151, 7.060732, 17.155065], [8.198548, 1.189458, 17.153913], [8.042357, 4.068862, 17.154943], [8.130358, 6.905731, 17.155405], [6.650149, 2.597915, 19.139728], [9.571279, -0.27096, 19.210138], [6.686728, 8.462918, 19.149111], [9.600811, 5.508705, 19.139265], [6.635424, -0.252923, 19.139755], [5.796937, 2.918851, 0.010571], [5.807419, 5.819818, 0.010355], [2.900185, 0.020306, 0.026208], [11.015715, 6.978409, 21.194002], [5.786455, 0.017884, 0.010787], [7.26575, 4.400801, 2.080482], [7.280476, 7.251638, 2.080454], [4.315089, 1.49001, 2.080945], [7.229172, -1.464203, 2.071099], [4.344621, 7.269675, 2.010072], [8.699752, 5.822036, 4.33945], [5.785541, 0.092984, 4.064805], [5.873543, 2.929853, 4.065267], [5.717351, 5.809258, 4.066297], [2.904389, -0.062016, 4.065145], [7.191525, 1.522574, 14.664679], [6.668389, 5.530965, 14.938984], [3.239152, 0.831964, 14.664339], [8.463981, 7.907839, 14.664801], [10.673789, 6.055243, 14.665831], [6.377034, 7.524982, 12.680479], [8.664645, 5.823712, 12.670633], [5.213421, 1.178276, 12.609606], [7.573531, -0.568559, 12.680016], [6.960504, 3.537782, 12.679989], [5.506684, -0.85444, 10.610105], [10.736278, 6.120961, 10.609889], [7.25486, 1.469817, 10.625742], [6.661039, 5.528898, 10.594468], [3.179621, 0.877754, 10.610321], [7.538866, -0.526266, 8.539731], [6.955395, 3.460933, 8.540221], [6.342368, 7.567275, 8.540194], [8.702478, 5.820439, 8.610604], [5.251254, 1.175003, 8.549577], [6.724375, 5.476141, 6.555531], [3.24211, 0.943472, 6.554378], [5.451919, -0.909124, 6.555409], [10.676747, 6.166752, 6.555871], [7.247511, 1.46775, 6.281226]]}, "relaxed_by_dft_angstrom": {"symbols": ["Ag", "Ag", "Ag", "Ag", "Ag", "Ag", "Ag", "Ag", "Ag", "Ag", "Ag", "Ag", "Ag", "Ag", "Ag", "Ag", "Ag", "Ag", "Ag", "Ag", "Ag", "Ag", "Ag", "Ag", "Ag", "Ag", "Ag", "Ag", "Ag", "Ag", "Ag", "Ag", "Ag", "Ag", "Ag", "Ag", "Ag", "Ag", "Ag", "Ag", "Ag", "Ag", "Ag", "Ag", "Ag", "Ag", "Ag", "Ag", "Ag", "Ag", "Ag", "Ag", "Ag", "Ag", "Ag", "Ag", "Ag", "Ag", "Ag", "Ag", "Ag", "Ag", "Ag", "Ag", "Ag", "Ag", "Ag", "Ag", "Ag", "Ag", "Ag", "Ag", "Ag", "Ag", "Ag", "Ag", "Ag", "Ag", "Ag", "Ag", "Ag", "Ag", "Ag", "Ag", "Ag", "Ag", "Ag", "Ag", "Ag", "Ag", "Ag", "Ag", "Ag", "Ag", "Ag", "Ag", "Ag", "Ag", "Ag", "Ag"], "cell": [[8.707596, -2.902532, 0.0], [2.902532, 8.707596, 0.0], [2.322026, 1.161013, 21.199068]], "positions": [[11.021211, 4.079211, 16.88076], [5.206446, 4.1582, 17.155065], [5.296016, 6.994522, 17.153913], [2.237293, 1.16633, 17.154943], [11.03289, 1.100667, 17.155405], [12.455213, 5.500447, 19.139728], [6.668747, 5.534104, 19.210138], [9.58926, 2.657854, 19.149111], [3.795747, 2.606173, 19.139265], [3.732892, 5.552141, 19.139755], [-0.008127, 0.016319, 0.010571], [8.709951, 0.014754, 0.010355], [8.705249, 2.922838, 0.026208], [5.210651, 4.075877, 21.194002], [2.883923, 5.822948, 0.010787], [1.460686, 1.498269, 2.080482], [10.183007, 1.446574, 2.080455], [10.120153, 4.392542, 2.080945], [4.32664, 4.340861, 2.071099], [7.247153, 1.464611, 2.010072], [2.894688, 2.919504, 4.33945], [2.883009, 5.898048, 4.064805], [11.678607, 5.832385, 4.065267], [8.619883, 0.004194, 4.066297], [8.709453, 2.840515, 4.065145], [4.288993, 7.327638, 14.664679], [9.570921, -0.274099, 14.938984], [9.044217, 3.734495, 14.664339], [11.366513, 2.102775, 14.664801], [4.868726, 3.152711, 14.665831], [9.279566, 1.719918, 12.680479], [2.859581, 2.92118, 12.670633], [11.018485, 4.080808, 12.609606], [4.670999, 5.236505, 12.680016], [12.765568, 6.440314, 12.679989], [11.311748, 2.048092, 10.610105], [4.931215, 3.218429, 10.609889], [4.352328, 7.274881, 10.625742], [9.563571, -0.276166, 10.594468], [8.984685, 3.780286, 10.610321], [4.636334, 5.278797, 8.539731], [1.150331, 0.558401, 8.540221], [9.2449, 1.762211, 8.540194], [2.897414, 2.917907, 8.610604], [11.056318, 4.077535, 8.549577], [9.626907, -0.328923, 6.555531], [9.047174, 3.846004, 6.554379], [2.549387, 4.89594, 6.555409], [4.871683, 3.26422, 6.555871], [4.344979, 7.272814, 6.281226], [5.216147, 1.176679, 16.88076], [11.01151, 7.060732, 17.155065], [8.198548, 1.189458, 17.153913], [8.042357, 4.068862, 17.154943], [8.130358, 6.905731, 17.155405], [6.650149, 2.597915, 19.139728], [9.571279, -0.27096, 19.210138], [6.686728, 8.462918, 19.149111], [9.600811, 5.508705, 19.139265], [6.635424, -0.252923, 19.139755], [5.796937, 2.918851, 0.010571], [5.807419, 5.819818, 0.010355], [2.900185, 0.020306, 0.026208], [11.015715, 6.978409, 21.194002], [5.786455, 0.017884, 0.010787], [7.26575, 4.400801, 2.080482], [7.280475, 7.251638, 2.080455], [4.315089, 1.49001, 2.080945], [7.229172, -1.464203, 2.071099], [4.344621, 7.269675, 2.010072], [8.699752, 5.822036, 4.33945], [5.785541, 0.092984, 4.064805], [5.873543, 2.929853, 4.065267], [5.717351, 5.809258, 4.066297], [2.904389, -0.062017, 4.065145], [7.191525, 1.522574, 14.664679], [6.668389, 5.530965, 14.938984], [3.239153, 0.831963, 14.664339], [8.463981, 7.907839, 14.664801], [10.67379, 6.055243, 14.665831], [6.377034, 7.524982, 12.680479], [8.664645, 5.823712, 12.670633], [5.213421, 1.178276, 12.609606], [7.573531, -0.568559, 12.680016], [6.960504, 3.537782, 12.679989], [5.506684, -0.85444, 10.610105], [10.736279, 6.120961, 10.609889], [7.25486, 1.469817, 10.625742], [6.661039, 5.528898, 10.594468], [3.179621, 0.877754, 10.610321], [7.538866, -0.526267, 8.539731], [6.955395, 3.460933, 8.540221], [6.342368, 7.567275, 8.540194], [8.702478, 5.820439, 8.610604], [5.251254, 1.175003, 8.549577], [6.724375, 5.476141, 6.555531], [3.24211, 0.943472, 6.554379], [5.451919, -0.909124, 6.555409], [10.676747, 6.166752, 6.555871], [7.247511, 1.46775, 6.281226]]}}, {"cell": "Σ5(100) twist boundary with one Re", "site": "in place of one Ag, 0.0 Å from site 3, with like sites only 2.85 Å apart, 12 neighbours at 2.83–2.98 Å and the next at 4.07, +1.9 µB", "energy_from_the_grain_eV": -0.063, "dft_version": "0.2.0", "k_mesh": [4, 4, 2], "energy_eV": -763662.469006155, "stress_GPa": [[1.1931, -0.0226, 0.0227], [-0.0226, 1.271, -0.019], [0.0227, -0.019, 0.4379]], "total_site_moment_bohr_magnetons": 1.92, "start_made_by": "relaxation in the learned potential PET-OMat", "start_angstrom": {"symbols": ["Ag", "Ag", "Ag", "Ag", "Ag", "Ag", "Ag", "Ag", "Ag", "Ag", "Ag", "Ag", "Ag", "Ag", "Ag", "Ag", "Ag", "Ag", "Ag", "Ag", "Ag", "Ag", "Ag", "Ag", "Ag", "Ag", "Ag", "Ag", "Ag", "Ag", "Ag", "Ag", "Ag", "Ag", "Ag", "Ag", "Ag", "Ag", "Ag", "Ag", "Ag", "Ag", "Ag", "Ag", "Ag", "Ag", "Ag", "Ag", "Ag", "Ag", "Ag", "Ag", "Ag", "Ag", "Ag", "Ag", "Ag", "Ag", "Ag", "Ag", "Ag", "Ag", "Ag", "Ag", "Ag", "Ag", "Ag", "Ag", "Ag", "Ag", "Ag", "Ag", "Ag", "Ag", "Ag", "Ag", "Ag", "Ag", "Ag", "Ag", "Ag", "Ag", "Ag", "Ag", "Ag", "Ag", "Ag", "Ag", "Ag", "Ag", "Re", "Ag", "Ag", "Ag", "Ag", "Ag", "Ag", "Ag", "Ag", "Ag"], "cell": [[8.707596, -2.902532, 0.0], [2.902532, 8.707596, 0.0], [2.322026, 1.161013, 21.199068]], "positions": [[11.025724, 4.070153, 16.87767], [5.229065, 4.135572, 17.164234], [5.308272, 6.974811, 17.14955], [2.248295, 1.146719, 17.156152], [11.055251, 1.079737, 17.144107], [12.470783, 5.478878, 19.144745], [6.685656, 5.517707, 19.214942], [9.607452, 2.637958, 19.149419], [3.810374, 2.586717, 19.145768], [3.748713, 5.531781, 19.140979], [0.007755, -0.004291, 0.016758], [8.728128, -0.004959, 0.018485], [8.720718, 2.900969, 0.033757], [5.227605, 4.056305, 21.205463], [2.898296, 5.802329, 0.021438], [1.480596, 1.474263, 2.097611], [10.198437, 1.426556, 2.096575], [10.132048, 4.371274, 2.09212], [4.343075, 4.318689, 2.08375], [7.266557, 1.443388, 2.024815], [2.893422, 2.910052, 4.365317], [2.899653, 5.880501, 4.076623], [11.686232, 5.805754, 4.076552], [8.639427, -0.022478, 4.076115], [8.727579, 2.81544, 4.093826], [4.276177, 7.35607, 14.667357], [9.562335, -0.261508, 14.933171], [9.032047, 3.764979, 14.649341], [11.347604, 2.125477, 14.657536], [4.853014, 3.181293, 14.660411], [9.264425, 1.742117, 12.67551], [2.844001, 2.948323, 12.654707], [11.00459, 4.114512, 12.599622], [4.661192, 5.266722, 12.677821], [12.747621, 6.467781, 12.676236], [11.296368, 2.073643, 10.607591], [4.922406, 3.247079, 10.609395], [4.332694, 7.30473, 10.622959], [9.533952, -0.253907, 10.569492], [8.974093, 3.807169, 10.60298], [4.622716, 5.305591, 8.542885], [1.101467, 0.598796, 8.546444], [9.204662, 1.760489, 8.543511], [2.910575, 2.940548, 8.614711], [11.036265, 4.083891, 8.54936], [9.581981, -0.301377, 6.602367], [9.025068, 3.871214, 6.569591], [2.521167, 4.913525, 6.56972], [4.868908, 3.302281, 6.554394], [4.334205, 7.28745, 6.292109], [5.219606, 1.166637, 16.882118], [11.030679, 7.041673, 17.164835], [8.210009, 1.169923, 17.154916], [8.054769, 4.049499, 17.15392], [8.149404, 6.88888, 17.147953], [6.667567, 2.57979, 19.147734], [9.589169, -0.286845, 19.21335], [6.701059, 8.441987, 19.151519], [9.613346, 5.489471, 19.143014], [6.64841, -0.271277, 19.144616], [5.814527, 2.89772, 0.019767], [5.823423, 5.799708, 0.019117], [2.916059, 0.00033, 0.036052], [11.03136, 6.957882, 21.200631], [5.80361, -0.002325, 0.018483], [7.281625, 4.3759, 2.093244], [7.294932, 7.229081, 2.093862], [4.331324, 1.467526, 2.09594], [7.247303, -1.486094, 2.077827], [4.36283, 7.249193, 2.022557], [8.702739, 5.812738, 4.352448], [5.805775, 0.062968, 4.071139], [5.894189, 2.897412, 4.082467], [5.730038, 5.780987, 4.080535], [2.928952, -0.088316, 4.094218], [7.179652, 1.554343, 14.672835], [6.657954, 5.545042, 14.932711], [3.226485, 0.864768, 14.651418], [8.439662, 7.931646, 14.660918], [10.653017, 6.079981, 14.66339], [6.365681, 7.557736, 12.667135], [8.648544, 5.854787, 12.661674], [5.207186, 1.20577, 12.606242], [7.559753, -0.539403, 12.693422], [6.950277, 3.555383, 12.664989], [5.506469, -0.817237, 10.587784], [10.715212, 6.171194, 10.593391], [7.245873, 1.474896, 10.603302], [6.650656, 5.563846, 10.589478], [3.165907, 0.906796, 10.605481], [7.520041, -0.514343, 8.562842], [6.947204, 3.515669, 8.546809], [6.301155, 7.610927, 8.542627], [8.713445, 5.874454, 8.611386], [5.269389, 1.199661, 8.546683], [6.722503, 5.532515, 6.578353], [3.219451, 0.978115, 6.56812], [5.468588, -0.859436, 6.598175], [10.662862, 6.21463, 6.562611], [7.249762, 1.425083, 6.337455]]}, "relaxed_by_dft_angstrom": {"symbols": ["Ag", "Ag", "Ag", "Ag", "Ag", "Ag", "Ag", "Ag", "Ag", "Ag", "Ag", "Ag", "Ag", "Ag", "Ag", "Ag", "Ag", "Ag", "Ag", "Ag", "Ag", "Ag", "Ag", "Ag", "Ag", "Ag", "Ag", "Ag", "Ag", "Ag", "Ag", "Ag", "Ag", "Ag", "Ag", "Ag", "Ag", "Ag", "Ag", "Ag", "Ag", "Ag", "Ag", "Ag", "Ag", "Ag", "Ag", "Ag", "Ag", "Ag", "Ag", "Ag", "Ag", "Ag", "Ag", "Ag", "Ag", "Ag", "Ag", "Ag", "Ag", "Ag", "Ag", "Ag", "Ag", "Ag", "Ag", "Ag", "Ag", "Ag", "Ag", "Ag", "Ag", "Ag", "Ag", "Ag", "Ag", "Ag", "Ag", "Ag", "Ag", "Ag", "Ag", "Ag", "Ag", "Ag", "Ag", "Ag", "Ag", "Ag", "Re", "Ag", "Ag", "Ag", "Ag", "Ag", "Ag", "Ag", "Ag", "Ag"], "cell": [[8.707596, -2.902532, 0.0], [2.902532, 8.707596, 0.0], [2.322026, 1.161013, 21.199068]], "positions": [[11.02296, 4.067777, 16.875019], [5.225328, 4.136514, 17.164608], [5.302885, 6.980587, 17.153093], [2.252075, 1.148123, 17.15555], [11.053046, 1.086096, 17.149978], [12.467343, 5.482898, 19.142497], [6.682102, 5.519743, 19.219847], [9.604557, 2.635843, 19.153356], [3.809158, 2.586265, 19.147637], [3.750173, 5.532443, 19.142], [0.006758, -0.005207, 0.01464], [8.730846, -0.00699, 0.016659], [8.721479, 2.901457, 0.026517], [5.225895, 4.055381, 21.208957], [2.894989, 5.803119, 0.021331], [1.48168, 1.468884, 2.093541], [10.195652, 1.425804, 2.091734], [10.132648, 4.373838, 2.086174], [4.343189, 4.321225, 2.077159], [7.266299, 1.44649, 2.014169], [2.900707, 2.907019, 4.359478], [2.899896, 5.87915, 4.068312], [11.682432, 5.8114, 4.075941], [8.642156, -0.016118, 4.067175], [8.728355, 2.826768, 4.086015], [4.279252, 7.354357, 14.675865], [9.563129, -0.259367, 14.944853], [9.029822, 3.76395, 14.656675], [11.34788, 2.120149, 14.664289], [4.855643, 3.184231, 14.666996], [9.264914, 1.743497, 12.682469], [2.848084, 2.945242, 12.659165], [11.005334, 4.111589, 12.605731], [4.658567, 5.268727, 12.683756], [12.747173, 6.465001, 12.682194], [11.294766, 2.069723, 10.61232], [4.924235, 3.247201, 10.612364], [4.330872, 7.306532, 10.625593], [9.534636, -0.257409, 10.581801], [8.973248, 3.807803, 10.607062], [4.62168, 5.302771, 8.539763], [1.10837, 0.595559, 8.547342], [9.214249, 1.76347, 8.543069], [2.904781, 2.942287, 8.615493], [11.037499, 4.081268, 8.553451], [9.585277, -0.307747, 6.583114], [9.028251, 3.864655, 6.564237], [2.524685, 4.909064, 6.5586], [4.873977, 3.295483, 6.549038], [4.332886, 7.28132, 6.282667], [5.217351, 1.170744, 16.879273], [11.027636, 7.042948, 17.164648], [8.204467, 1.174314, 17.157296], [8.053694, 4.051504, 17.156014], [8.145838, 6.89613, 17.154339], [6.664249, 2.581997, 19.148948], [9.588311, -0.286624, 19.214941], [6.69863, 8.442069, 19.157076], [9.611546, 5.488046, 19.138535], [6.650294, -0.270165, 19.146703], [5.810909, 2.898356, 0.016064], [5.823733, 5.798914, 0.017445], [2.918462, -0.001125, 0.035187], [11.02819, 6.958668, 21.196867], [5.802119, -0.000437, 0.016581], [7.281186, 4.37513, 2.082101], [7.29461, 7.22967, 2.090276], [4.333359, 1.46754, 2.094968], [7.247626, -1.483486, 2.068239], [4.361571, 7.251089, 2.015999], [8.705025, 5.812339, 4.351984], [5.811062, 0.061928, 4.066435], [5.894113, 2.902174, 4.077316], [5.734577, 5.781083, 4.074218], [2.929145, -0.088229, 4.090197], [7.182319, 1.55322, 14.681555], [6.658441, 5.546241, 14.947355], [3.224059, 0.866967, 14.653598], [8.440135, 7.928703, 14.670953], [10.655912, 6.078943, 14.673796], [6.365485, 7.55797, 12.676145], [8.650849, 5.854564, 12.669152], [5.20957, 1.205206, 12.60891], [7.560596, -0.53821, 12.706468], [6.948909, 3.558107, 12.675501], [5.508303, -0.816203, 10.596013], [10.713149, 6.169075, 10.599679], [7.249315, 1.482096, 10.608506], [6.650523, 5.564954, 10.597169], [3.168348, 0.904194, 10.606231], [7.520682, -0.51244, 8.552066], [6.946895, 3.514848, 8.545958], [6.306014, 7.601483, 8.542148], [8.705349, 5.870089, 8.612159], [5.262746, 1.201931, 8.546721], [6.721413, 5.526048, 6.567692], [3.219273, 0.971869, 6.563568], [5.46365, -0.860123, 6.58378], [10.665712, 6.196862, 6.562362], [7.25091, 1.443145, 6.319057]]}}, {"cell": "Σ5(100) twist boundary with one Re", "site": "in place of one Ag, 0.0 Å from site 2, 12 neighbours at 2.95–3.02 Å and the next at 4.08, +2.4 µB", "energy_from_the_grain_eV": 0.117, "dft_version": "0.2.0", "k_mesh": [4, 4, 2], "energy_eV": -763662.2892321203, "stress_GPa": [[1.2175, -0.0261, -0.0055], [-0.0261, 1.2575, 0.0045], [-0.0055, 0.0045, 0.3982]], "total_site_moment_bohr_magnetons": 2.5, "start_made_by": "relaxation in the learned potential PET-OMat", "start_angstrom": {"symbols": ["Ag", "Ag", "Ag", "Ag", "Ag", "Ag", "Ag", "Ag", "Ag", "Ag", "Ag", "Ag", "Ag", "Ag", "Ag", "Ag", "Ag", "Ag", "Ag", "Ag", "Ag", "Ag", "Ag", "Ag", "Ag", "Ag", "Ag", "Ag", "Ag", "Ag", "Ag", "Ag", "Ag", "Ag", "Ag", "Ag", "Ag", "Ag", "Ag", "Ag", "Ag", "Ag", "Ag", "Ag", "Ag", "Ag", "Ag", "Ag", "Ag", "Ag", "Re", "Ag", "Ag", "Ag", "Ag", "Ag", "Ag", "Ag", "Ag", "Ag", "Ag", "Ag", "Ag", "Ag", "Ag", "Ag", "Ag", "Ag", "Ag", "Ag", "Ag", "Ag", "Ag", "Ag", "Ag", "Ag", "Ag", "Ag", "Ag", "Ag", "Ag", "Ag", "Ag", "Ag", "Ag", "Ag", "Ag", "Ag", "Ag", "Ag", "Ag", "Ag", "Ag", "Ag", "Ag", "Ag", "Ag", "Ag", "Ag", "Ag"], "cell": [[8.707596, -2.902532, 0.0], [2.902532, 8.707596, 0.0], [2.322026, 1.161013, 21.199068]], "positions": [[11.022142, 4.08551, 16.884446], [5.218798, 4.118204, 17.160085], [5.284991, 6.979104, 17.156004], [2.288317, 1.186876, 17.163084], [11.00876, 1.122345, 17.160634], [12.461081, 5.511344, 19.134636], [6.669346, 5.543769, 19.206192], [9.588164, 2.66635, 19.144712], [3.80974, 2.606831, 19.1226], [3.736205, 5.5593, 19.133836], [-0.004902, 0.02452, 0.005232], [8.7155, 0.020369, -0.00014], [8.707654, 2.932878, 0.021564], [5.211519, 4.084762, 21.189637], [2.890641, 5.836697, -0.000505], [1.460524, 1.508126, 2.076033], [10.183855, 1.456569, 2.07636], [10.122803, 4.400437, 2.077434], [4.328006, 4.350775, 2.067247], [7.247673, 1.47508, 2.006299], [2.895552, 2.923753, 4.340259], [2.882995, 5.904105, 4.067531], [11.678647, 5.841506, 4.066621], [8.621987, 0.013466, 4.064553], [8.707889, 2.850264, 4.063229], [4.287394, 7.315, 14.66595], [9.569816, -0.273196, 14.951582], [9.043071, 3.73821, 14.670574], [11.356688, 2.101493, 14.666449], [4.840223, 3.123856, 14.703893], [9.269331, 1.719392, 12.695965], [2.85522, 2.915396, 12.687342], [11.016625, 4.078936, 12.61434], [4.670325, 5.225192, 12.695868], [12.773891, 6.437125, 12.697413], [11.311844, 2.044861, 10.620301], [4.929505, 3.216205, 10.623387], [4.353456, 7.272822, 10.636319], [9.562967, -0.278359, 10.607494], [8.98319, 3.77821, 10.620482], [4.638338, 5.274968, 8.548321], [1.151038, 0.556848, 8.54949], [9.245173, 1.758307, 8.548258], [2.896421, 2.914848, 8.61849], [11.05659, 4.073864, 8.557814], [9.625717, -0.332927, 6.557389], [9.047404, 3.843062, 6.558505], [2.551, 4.893392, 6.559482], [4.871849, 3.258075, 6.5635], [4.345435, 7.271932, 6.285412], [5.220197, 1.184188, 16.916596], [11.039868, 7.056053, 17.157418], [8.152891, 1.190253, 17.159707], [8.057823, 4.105143, 17.161539], [8.122442, 6.96212, 17.164773], [6.641572, 2.595608, 19.121163], [9.572918, -0.261774, 19.206125], [6.699762, 8.484539, 19.129566], [9.603301, 5.521751, 19.135347], [6.628012, -0.2334, 19.120883], [5.793801, 2.924842, -0.000433], [5.810099, 5.830796, 0.00407], [2.902249, 0.029723, 0.037028], [11.014658, 6.992587, 21.185185], [5.788267, 0.029111, 0.005434], [7.266505, 4.410502, 2.075836], [7.283085, 7.261934, 2.075938], [4.31779, 1.501014, 2.077746], [7.231361, -1.45427, 2.06764], [4.343775, 7.276726, 2.007239], [8.700077, 5.830362, 4.336732], [5.78563, 0.102034, 4.068181], [5.87254, 2.940926, 4.066011], [5.718944, 5.820201, 4.064984], [2.903635, -0.052273, 4.063922], [7.161035, 1.54531, 14.700489], [6.669668, 5.532742, 14.95245], [3.265548, 0.801169, 14.703032], [8.489041, 7.932975, 14.701009], [10.681113, 6.052796, 14.671159], [6.380831, 7.520553, 12.696587], [8.665317, 5.830156, 12.688864], [5.211911, 1.176857, 12.615134], [7.576396, -0.566403, 12.697017], [6.956153, 3.539181, 12.697584], [5.508852, -0.85701, 10.624637], [10.73525, 6.119737, 10.620528], [7.255228, 1.469461, 10.639466], [6.66197, 5.526946, 10.607515], [3.179246, 0.874362, 10.624162], [7.539791, -0.528819, 8.548101], [6.955849, 3.459162, 8.548388], [6.344348, 7.56342, 8.548153], [8.701172, 5.818642, 8.618068], [5.251824, 1.171378, 8.560266], [6.724204, 5.471862, 6.556129], [3.241408, 0.939521, 6.561376], [5.454264, -0.910762, 6.560265], [10.676955, 6.161478, 6.562569], [7.24908, 1.468135, 6.284329]]}, "relaxed_by_dft_angstrom": {"symbols": ["Ag", "Ag", "Ag", "Ag", "Ag", "Ag", "Ag", "Ag", "Ag", "Ag", "Ag", "Ag", "Ag", "Ag", "Ag", "Ag", "Ag", "Ag", "Ag", "Ag", "Ag", "Ag", "Ag", "Ag", "Ag", "Ag", "Ag", "Ag", "Ag", "Ag", "Ag", "Ag", "Ag", "Ag", "Ag", "Ag", "Ag", "Ag", "Ag", "Ag", "Ag", "Ag", "Ag", "Ag", "Ag", "Ag", "Ag", "Ag", "Ag", "Ag", "Re", "Ag", "Ag", "Ag", "Ag", "Ag", "Ag", "Ag", "Ag", "Ag", "Ag", "Ag", "Ag", "Ag", "Ag", "Ag", "Ag", "Ag", "Ag", "Ag", "Ag", "Ag", "Ag", "Ag", "Ag", "Ag", "Ag", "Ag", "Ag", "Ag", "Ag", "Ag", "Ag", "Ag", "Ag", "Ag", "Ag", "Ag", "Ag", "Ag", "Ag", "Ag", "Ag", "Ag", "Ag", "Ag", "Ag", "Ag", "Ag", "Ag"], "cell": [[8.707596, -2.902532, 0.0], [2.902532, 8.707596, 0.0], [2.322026, 1.161013, 21.199068]], "positions": [[11.022683, 4.086549, 16.880367], [5.207688, 4.124725, 17.155424], [5.283811, 6.98048, 17.158152], [2.283508, 1.177826, 17.158676], [11.006291, 1.126569, 17.163105], [12.461146, 5.513104, 19.143232], [6.668812, 5.543707, 19.209566], [9.585551, 2.66597, 19.15551], [3.803812, 2.603897, 19.129202], [3.736792, 5.557093, 19.14153], [-0.004873, 0.023999, 0.014074], [8.713586, 0.019066, 0.008632], [8.708805, 2.931608, 0.030305], [5.209053, 4.084048, 21.199876], [2.888797, 5.835539, 0.008598], [1.461661, 1.506366, 2.084683], [10.181385, 1.454927, 2.084415], [10.124107, 4.399805, 2.087315], [4.32793, 4.350823, 2.070346], [7.24651, 1.476035, 2.011647], [2.897749, 2.925053, 4.349063], [2.883794, 5.898049, 4.071805], [11.676239, 5.841467, 4.070737], [8.623051, 0.01241, 4.067476], [8.710985, 2.851172, 4.068133], [4.290844, 7.327276, 14.670869], [9.571202, -0.271908, 14.952394], [9.038377, 3.733566, 14.671023], [11.365179, 2.099637, 14.669036], [4.865376, 3.141189, 14.684644], [9.275292, 1.717509, 12.691605], [2.859822, 2.918972, 12.678003], [11.018728, 4.081089, 12.612292], [4.670457, 5.2341, 12.690101], [12.767065, 6.439362, 12.692463], [11.31371, 2.046163, 10.616159], [4.927909, 3.220086, 10.615431], [4.352132, 7.276411, 10.628256], [9.562592, -0.280497, 10.606221], [8.985751, 3.774472, 10.615754], [4.636907, 5.276603, 8.543346], [1.151185, 0.558649, 8.544131], [9.248423, 1.755164, 8.545243], [2.893402, 2.913008, 8.619528], [11.054917, 4.074398, 8.55872], [9.624914, -0.333046, 6.55136], [9.04817, 3.838645, 6.557392], [2.553269, 4.895019, 6.559897], [4.874727, 3.257505, 6.564115], [4.347266, 7.271514, 6.27795], [5.219304, 1.186509, 16.879126], [11.039226, 7.055684, 17.157801], [8.157286, 1.201718, 17.157017], [8.060748, 4.107047, 17.163036], [8.130801, 6.960663, 17.161625], [6.637377, 2.602046, 19.129451], [9.571513, -0.26251, 19.210552], [6.702131, 8.480369, 19.141228], [9.602694, 5.523635, 19.142272], [6.633183, -0.230917, 19.13023], [5.794104, 2.926603, 0.008011], [5.811765, 5.828811, 0.01381], [2.90362, 0.028994, 0.044539], [11.014914, 6.991812, 21.19752], [5.78535, 0.030258, 0.014499], [7.270163, 4.406681, 2.085091], [7.281383, 7.258087, 2.087828], [4.320781, 1.500251, 2.086415], [7.230824, -1.453597, 2.071542], [4.343065, 7.276384, 2.013364], [8.704566, 5.827698, 4.347981], [5.786851, 0.096402, 4.073001], [5.870345, 2.940971, 4.071667], [5.720747, 5.81489, 4.068506], [2.905127, -0.050111, 4.067203], [7.176104, 1.521949, 14.683398], [6.668477, 5.533454, 14.952749], [3.252035, 0.829956, 14.683816], [8.462226, 7.920661, 14.681617], [10.669209, 6.059293, 14.673517], [6.376414, 7.52372, 12.689692], [8.663115, 5.825223, 12.67801], [5.213597, 1.177429, 12.602181], [7.571598, -0.568647, 12.688778], [6.958895, 3.535057, 12.689254], [5.508429, -0.858716, 10.614553], [10.732836, 6.120185, 10.613639], [7.257137, 1.470476, 10.629081], [6.659734, 5.525144, 10.604291], [3.17812, 0.870391, 10.618067], [7.541068, -0.529961, 8.543214], [6.957292, 3.460728, 8.544918], [6.344628, 7.559701, 8.54375], [8.699118, 5.814924, 8.615771], [5.250031, 1.173106, 8.561147], [6.722028, 5.472283, 6.552079], [3.243507, 0.935173, 6.560275], [5.458064, -0.909335, 6.56052], [10.680441, 6.158678, 6.561529], [7.249593, 1.467574, 6.280546]]}}, {"cell": "Σ5(100) twist boundary with one Re", "site": "in place of one Ag, 0.1 Å from site 1, with like sites only 2.71 Å apart, 10 neighbours at 2.68–2.93 Å and the next at 3.76, +2.0 µB", "energy_from_the_grain_eV": 0.147, "dft_version": "0.2.0", "k_mesh": [4, 4, 2], "energy_eV": -763662.2595257786, "stress_GPa": [[1.1857, -0.0335, -0.033], [-0.0335, 1.2126, -0.0446], [-0.033, -0.0446, 0.398]], "total_site_moment_bohr_magnetons": 2.11, "start_made_by": "relaxation in the learned potential PET-OMat", "start_angstrom": {"symbols": ["Ag", "Ag", "Ag", "Re", "Ag", "Ag", "Ag", "Ag", "Ag", "Ag", "Ag", "Ag", "Ag", "Ag", "Ag", "Ag", "Ag", "Ag", "Ag", "Ag", "Ag", "Ag", "Ag", "Ag", "Ag", "Ag", "Ag", "Ag", "Ag", "Ag", "Ag", "Ag", "Ag", "Ag", "Ag", "Ag", "Ag", "Ag", "Ag", "Ag", "Ag", "Ag", "Ag", "Ag", "Ag", "Ag", "Ag", "Ag", "Ag", "Ag", "Ag", "Ag", "Ag", "Ag", "Ag", "Ag", "Ag", "Ag", "Ag", "Ag", "Ag", "Ag", "Ag", "Ag", "Ag", "Ag", "Ag", "Ag", "Ag", "Ag", "Ag", "Ag", "Ag", "Ag", "Ag", "Ag", "Ag", "Ag", "Ag", "Ag", "Ag", "Ag", "Ag", "Ag", "Ag", "Ag", "Ag", "Ag", "Ag", "Ag", "Ag", "Ag", "Ag", "Ag", "Ag", "Ag", "Ag", "Ag", "Ag", "Ag"], "cell": [[8.707596, -2.902532, 0.0], [2.902532, 8.707596, 0.0], [2.322026, 1.161013, 21.199068]], "positions": [[11.040494, 4.071597, 16.887919], [5.259905, 4.240506, 17.141444], [5.38742, 7.130944, 17.097608], [2.305824, 1.250848, 17.230198], [11.087292, 1.117481, 17.152015], [12.530534, 5.53392, 19.116704], [6.713913, 5.584826, 19.193735], [9.633553, 2.679349, 19.146754], [3.84033, 2.650235, 19.12147], [3.788506, 5.602646, 19.123501], [0.04139, 0.049493, 0.0083], [8.757635, 0.049727, 0.00762], [8.760294, 2.950758, 0.018327], [5.25808, 4.113125, 21.181307], [2.937298, 5.858509, 0.00783], [1.50387, 1.525077, 2.074144], [10.231135, 1.477692, 2.073993], [10.169664, 4.421749, 2.084906], [4.37632, 4.370696, 2.068463], [7.283291, 1.495822, 2.005815], [2.914276, 2.931078, 4.336075], [2.931346, 5.916323, 4.068245], [11.720612, 5.868976, 4.082283], [8.660404, 0.040796, 4.051799], [8.757256, 2.86117, 4.06586], [4.219042, 7.288613, 14.670761], [9.625425, -0.349872, 15.014547], [8.989176, 3.707074, 14.664519], [11.294819, 2.085988, 14.654431], [4.781523, 3.118611, 14.712762], [9.22575, 1.687028, 12.689508], [2.811085, 2.879438, 12.691858], [10.964513, 4.065697, 12.622312], [4.620361, 5.20369, 12.697364], [12.717554, 6.413964, 12.704565], [11.265028, 2.02188, 10.629484], [4.880797, 3.192607, 10.622817], [4.302816, 7.25033, 10.638249], [9.51799, -0.301712, 10.60803], [8.934318, 3.758036, 10.623662], [4.588344, 5.255982, 8.545328], [1.104828, 0.536938, 8.552133], [9.205675, 1.739189, 8.551484], [2.853694, 2.902282, 8.61648], [11.01287, 4.053113, 8.563431], [9.586606, -0.353428, 6.559432], [8.995462, 3.831213, 6.577067], [2.499707, 4.88428, 6.544651], [4.832908, 3.239442, 6.556696], [4.32892, 7.260233, 6.287371], [5.176576, 1.189925, 16.897426], [11.123759, 7.048629, 17.16346], [8.230883, 1.216321, 17.13825], [8.086167, 4.096271, 17.170876], [8.229678, 6.907993, 17.147871], [6.687933, 2.629236, 19.127113], [9.616153, -0.236513, 19.212672], [6.744043, 8.508436, 19.136177], [9.660296, 5.529926, 19.146941], [6.692947, -0.228588, 19.126495], [5.839447, 2.950245, -0.001019], [5.857472, 5.8533, 0.001808], [2.948252, 0.056855, 0.018749], [11.068377, 7.002816, 21.191371], [5.828646, 0.04919, 0.006342], [7.313633, 4.421578, 2.074925], [7.326731, 7.280304, 2.069922], [4.358929, 1.524535, 2.083214], [7.27306, -1.437618, 2.068551], [4.386897, 7.302374, 2.00816], [8.723079, 5.830435, 4.339126], [5.826412, 0.1113, 4.065935], [5.91703, 2.965211, 4.081441], [5.76574, 5.845514, 4.054281], [2.949415, -0.039676, 4.060523], [7.143751, 1.493142, 14.677147], [6.645715, 5.515513, 14.93637], [3.18115, 0.744611, 14.750563], [8.407374, 7.893326, 14.648577], [10.59298, 6.045576, 14.703052], [6.322798, 7.505151, 12.678662], [8.616243, 5.801503, 12.677085], [5.151179, 1.158551, 12.627376], [7.535634, -0.59004, 12.698999], [6.897509, 3.510377, 12.701614], [5.461714, -0.873316, 10.619988], [10.69129, 6.101222, 10.625611], [7.20518, 1.445995, 10.635091], [6.611496, 5.502308, 10.604667], [3.130219, 0.854975, 10.619988], [7.49445, -0.547882, 8.542081], [6.907009, 3.438343, 8.553904], [6.300939, 7.545195, 8.548864], [8.660833, 5.806401, 8.621659], [5.207328, 1.151532, 8.553994], [6.684439, 5.451703, 6.565322], [3.192726, 0.928529, 6.569703], [5.405334, -0.924266, 6.543012], [10.640181, 6.13618, 6.561343], [7.22917, 1.455415, 6.286957]]}, "relaxed_by_dft_angstrom": {"symbols": ["Ag", "Ag", "Ag", "Re", "Ag", "Ag", "Ag", "Ag", "Ag", "Ag", "Ag", "Ag", "Ag", "Ag", "Ag", "Ag", "Ag", "Ag", "Ag", "Ag", "Ag", "Ag", "Ag", "Ag", "Ag", "Ag", "Ag", "Ag", "Ag", "Ag", "Ag", "Ag", "Ag", "Ag", "Ag", "Ag", "Ag", "Ag", "Ag", "Ag", "Ag", "Ag", "Ag", "Ag", "Ag", "Ag", "Ag", "Ag", "Ag", "Ag", "Ag", "Ag", "Ag", "Ag", "Ag", "Ag", "Ag", "Ag", "Ag", "Ag", "Ag", "Ag", "Ag", "Ag", "Ag", "Ag", "Ag", "Ag", "Ag", "Ag", "Ag", "Ag", "Ag", "Ag", "Ag", "Ag", "Ag", "Ag", "Ag", "Ag", "Ag", "Ag", "Ag", "Ag", "Ag", "Ag", "Ag", "Ag", "Ag", "Ag", "Ag", "Ag", "Ag", "Ag", "Ag", "Ag", "Ag", "Ag", "Ag", "Ag"], "cell": [[8.707596, -2.902532, 0.0], [2.902532, 8.707596, 0.0], [2.322026, 1.161013, 21.199068]], "positions": [[11.035422, 4.078264, 16.882982], [5.255622, 4.216777, 17.146371], [5.357127, 7.091477, 17.122744], [2.293552, 1.227962, 17.174245], [11.075907, 1.120617, 17.152944], [12.518257, 5.539687, 19.130237], [6.711049, 5.581766, 19.206132], [9.632811, 2.679885, 19.156954], [3.832348, 2.641899, 19.125457], [3.784745, 5.595461, 19.13197], [0.041979, 0.047566, 0.026335], [8.758371, 0.046437, 0.016084], [8.759574, 2.951625, 0.0256], [5.254758, 4.110341, 21.19075], [2.934554, 5.858773, 0.014937], [1.508499, 1.521709, 2.082995], [10.22973, 1.476186, 2.079142], [10.169088, 4.422269, 2.093133], [4.375671, 4.370619, 2.074278], [7.284353, 1.496891, 2.012174], [2.914257, 2.931111, 4.34788], [2.929934, 5.911239, 4.071534], [11.717137, 5.868199, 4.084576], [8.665766, 0.039729, 4.055849], [8.757762, 2.864447, 4.07072], [4.240552, 7.299179, 14.675039], [9.595671, -0.328145, 14.982887], [8.988782, 3.705117, 14.667953], [11.302951, 2.086144, 14.653671], [4.804203, 3.13533, 14.697192], [9.228009, 1.688077, 12.686514], [2.81448, 2.884432, 12.679399], [10.97091, 4.062886, 12.619104], [4.621667, 5.212086, 12.690631], [12.717428, 6.410587, 12.693071], [11.262879, 2.022295, 10.622908], [4.879895, 3.197615, 10.616798], [4.30451, 7.248891, 10.629219], [9.516093, -0.303474, 10.602864], [8.936772, 3.754948, 10.621111], [4.589417, 5.254183, 8.541423], [1.104933, 0.535815, 8.547436], [9.205845, 1.73643, 8.547651], [2.852792, 2.901833, 8.615636], [11.010695, 4.052275, 8.563249], [9.583912, -0.352835, 6.558589], [8.997413, 3.828115, 6.575251], [2.504668, 4.886199, 6.545119], [4.838221, 3.235186, 6.557727], [4.330889, 7.25854, 6.280565], [5.197245, 1.196232, 16.887792], [11.094839, 7.070171, 17.155153], [8.226556, 1.233375, 17.142606], [8.088369, 4.105208, 17.173], [8.20839, 6.924188, 17.155924], [6.687966, 2.632367, 19.13676], [9.619166, -0.247951, 19.220326], [6.735098, 8.511931, 19.142304], [9.656816, 5.535712, 19.150607], [6.69043, -0.22383, 19.13252], [5.838648, 2.951692, 0.011562], [5.855807, 5.854525, 0.009517], [2.949904, 0.055701, 0.02756], [11.06385, 7.004244, 21.203612], [5.830021, 0.050365, 0.011266], [7.312624, 4.419468, 2.082914], [7.325631, 7.280446, 2.076749], [4.360124, 1.5255, 2.093319], [7.274526, -1.434544, 2.073295], [4.388049, 7.300608, 2.015238], [8.720445, 5.829689, 4.349299], [5.829433, 0.106059, 4.06914], [5.914383, 2.964124, 4.085886], [5.767878, 5.841476, 4.058379], [2.95349, -0.0406, 4.067838], [7.151732, 1.483381, 14.673709], [6.647002, 5.518346, 14.943168], [3.200475, 0.776051, 14.6941], [8.411142, 7.883435, 14.649237], [10.609414, 6.042397, 14.695244], [6.32836, 7.501715, 12.671796], [8.621641, 5.797737, 12.67373], [5.162905, 1.15991, 12.612571], [7.532792, -0.590967, 12.689071], [6.900956, 3.510008, 12.695939], [5.463506, -0.87513, 10.614889], [10.691371, 6.098312, 10.621717], [7.207958, 1.449032, 10.626919], [6.614782, 5.501117, 10.602146], [3.130738, 0.852694, 10.613162], [7.49267, -0.549608, 8.539849], [6.909631, 3.440259, 8.551848], [6.302532, 7.540888, 8.544658], [8.660181, 5.80588, 8.62225], [5.206395, 1.152614, 8.554813], [6.683099, 5.451652, 6.562132], [3.193392, 0.92559, 6.568836], [5.408162, -0.920894, 6.5432], [10.643937, 6.133326, 6.561141], [7.231725, 1.455455, 6.281771]]}}], "run_times": ["r²SCAN equation of state in the DFT code (1 atoms): 14 s on 16 vCPUs (Intel Xeon).", "vibrations with the learned potential PET-OMat (108 atoms): 63 s on 16 vCPUs (Intel Xeon).", "search for sites, and vibrations, with the learned potential PET-OMat, 4 runs (88 to 108 atoms): 78 to 197 s each on 16 vCPUs (AMD EPYC, Intel Xeon).", "r²SCAN relaxation, 4 runs (88 to 108 atoms): 119 to 204 s each on 16 vCPUs (AMD EPYC, Intel Xeon).", "r²SCAN relaxation, 11 runs (88 to 108 atoms): 312 to 2,090 s each on 60 vCPUs (AMD EPYC).", "search for the boundary's structure with the learned potential PET-OMat, 3 runs (88 to 100 atoms): 48 to 56 s each on 16 vCPUs (Intel Xeon)."]}